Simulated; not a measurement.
{"material": "Hf in Ti at 700 K", "family": "solutes at the grain boundaries of liners, plugs and other chip metals", "design": {"metal": "Ti", "solute": "Hf", "kelvin": 700}, "subject": "A solute's segregation to high-angle grain boundaries of a metal", "method": "The DFT code: r²SCAN with PAW at 420 eV and Gaussian smearing of 0.2 eV, extrapolated to none, with spin where the host is Co, and a starting spin on solutes that may keep one. One solute lies in a crystal of 96 to 128 atoms, or at one of three high-angle boundaries in a periodic bicrystal of 80 to 112. The learned potential PET-OMat (or PET-MAD, for Ti, and for O and F in Co, Mo and W) picks up to four sites at each, and DFT relaxes them. The boundaries' widths, the harmonic vibrations and the thermal expansion come from such a potential. White and Coghlan's isotherm combines the sites. Each energy is corrected, from DFT's stress, for the strain that the cell would release if the grain could swell or the boundary widen. The boundary's stiffness is the potential's.", "check_against_measurements": {"summary": "No usable free energy of one solute was found measured in any of these metals, so the checks are on others. On fourteen pairs in Cu, Ni, Al, Pt and Nb, the change between two solutes was 0.28 eV off, against 0.46 for predicting no change, and on ten in Fe it was 0.55 against 0.35, mostly since P and S were 1.1 and 0.7 eV too strong, with nearly every large change in the right direction. The measured values were about 0.6 of ours, so the error grows with the strength. Four pairs in hcp metals were checked, which is too few for a verdict. Ca and Y in Mg (−0.37 and −0.25 eV) were near the −0.32 and −0.27 that we derived from single boundaries' profiles (Mouhib 2024, whose own value from the peak is about −0.16, and Robson 2016). Co and Cr in Zr were too strong by 1.2 and 0.5 eV, against tracer diffusion's −0.07 and 0 (Corvalán Moya 2007), and the cause is unchecked. In an as-grown Ru film, which needn't be at equilibrium, one impurity that segregates in our calculation wasn't enriched at the boundaries (Wang and co-workers). Nothing checks the deepest site or the added volume, and the clean boundaries' energies, which the reports print, failed a check against hot metals, by threefold in W and Mo.", "properties": {"free energy of segregation to the boundaries": {"bar": "unchecked", "least_change_taken_as_resolved": "0.7 eV"}}, "failed": {"a clean boundary's energy": "an error in a change of 0.60 in the logarithm, against a bar of 0.30 and 0.50 for predicting no change"}}, "limits": "Three ordered boundaries stand for a polycrystal's. The sites fill independently, so solutes neither attract nor repel one another, beyond their own images 5 to 10 Å away. Whether the solute would dissolve or precipitate isn't tested. A site is set aside if the boundary rebuilds around it and stays so without the solute. In the small cell one grain can slide about 1 Å towards a solute. Such sites are kept, and their number is rough. A solute with no preference comes out near −0.05 eV, since the sites that are counted can make several monolayers. The boundaries in Ti, hcp Co and Au include twins or other boundaries of low energy, since some that are more general rebuild in the potential. r²SCAN in the DFT code gives hcp Co a fault of −75 mJ/m², against a measured 27 (Korner 1983), and magnetises Pd, which is held nonmagnetic here. The causes are unchecked. A solute with spin starts from one state in each cell, and no lower one is sought. In test cells of non-magnetic metals, of which only Cu's had a grain boundary, other starts lowered none by more than 0.13 eV, except Co in Au (0.7 eV). At the twist boundaries of Ti and hcp Co, the k-mesh lacks some of the cell's symmetry along its long axis, which the DFT code may warn of. The effect wasn't measured.", "values": [{"property": "volume that one dissolved atom adds", "value": 5.187, "unit": "Å³"}, {"property": "free energy of segregation to the boundaries", "value": -0.147, "unit": "eV"}, {"property": "segregation energy at the deepest site that was calculated", "value": -0.167, "unit": "eV"}], "free_energy_of_segregation_eV_by_kelvin": {"400": -0.116, "500": -0.126, "600": -0.136, "700": -0.147, "800": -0.158, "900": -0.169}, "report": "Ti is hcp here, with a = 2.935 Å, c = 4.637 Å and a bulk modulus of 118 GPa.\nIn the grain, Hf (in place of one Ti, 12 neighbours at 2.92–2.98 Å and the next at 4.09) changes the volume by +5.19 Å³, or +30% of one Ti atom's. The learned potential PET-MAD relaxed that cell, and r²SCAN's forces on it were too small to ask for a further step.\nThe energy to move one Hf from the grain to each site, without vibrations, so that a negative one attracts it. The learned potential PET-MAD picked and first relaxed these sites, and r²SCAN in the DFT code relaxed them further wherever its forces asked for that. A site's number names a place in that clean boundary, and is the same for every solute in this metal. Its count can take in other sites that are nearly alike.\n  Σ13(31-40) tilt, clean 0.84 J/m² at 0 K:\n    -0.01 eV, counted as 6.1 sites/nm² (in place of one Ti, 0.1 Å from site 16, 12 neighbours at 2.72–3.12 Å and the next at 3.97)\n    +0.00 eV, counted as 4.1 sites/nm² (in place of one Ti, 0.1 Å from site 14, 12 neighbours at 2.69–3.14 Å and the next at 3.92)\n    +0.01 eV, counted as 2.0 sites/nm² (in place of one Ti, 0.0 Å from site 11, 12 neighbours at 2.72–3.18 Å and the next at 3.73)\n    Sites set aside, since the metal stayed rebuilt in the potential once the solute was gone: 1.\n  (10-11) twin, clean 0.12 J/m² at 0 K:\n    -0.17 eV, counted as 6.4 sites/nm² (in place of one Ti, 0.0 Å from site 1, with like sites only 2.94 Å apart, 13 neighbours at 2.83–3.14 Å and the next at 4.05)\n    -0.06 eV, counted as 19.3 sites/nm² (in place of one Ti, 0.0 Å from site 4, with like sites only 2.94 Å apart, 12 neighbours at 2.79–3.13 Å and the next at 4.00)\n    -0.03 eV, counted as 12.9 sites/nm² (in place of one Ti, 0.0 Å from site 8, with like sites only 2.88 Å apart, 12 neighbours at 2.86–3.01 Å and the next at 4.06)\n  Σ7(0001) twist, clean 0.39 J/m² at 0 K:\n    -0.10 eV, counted as 3.8 sites/nm² (in place of one Ti, 0.0 Å from site 1, with like sites only 2.60 Å apart, 10 neighbours at 2.69–3.02 Å and the next at 3.87)\n    -0.05 eV, counted as 23.0 sites/nm² (in place of one Ti, 0.1 Å from site 3, with like sites only 2.95 Å apart, 12 neighbours at 2.79–3.19 Å and the next at 3.90)\n    -0.04 eV, counted as 23.0 sites/nm² (in place of one Ti, 0.0 Å from site 7, with like sites only 2.86 Å apart, 12 neighbours at 2.93–2.97 Å and the next at 4.06)\nTo the three boundaries together, at 700 K and a quarter of a monolayer, the free energy of segregation is -0.15 eV. It would be -0.13 without the vibrations and thermal expansion, which are the learned potential's, on the structures that it relaxed.", "cells": [{"cell": "clean grain", "k_mesh": [5, 5, 4], "energy_eV": -240419.26746947475, "stress_GPa": [[-0.0823, -0.0, 0.0], [-0.0, -0.0823, 0.0], [0.0, 0.0, -0.0944]], "total_site_moment_bohr_magnetons": 0.0, "start_made_by": "the ideal lattice", "start_angstrom": {"symbols": ["Ti", "Ti", "Ti", "Ti", "Ti", "Ti", "Ti", "Ti", "Ti", "Ti", "Ti", "Ti", "Ti", "Ti", "Ti", "Ti", "Ti", "Ti", "Ti", "Ti", "Ti", "Ti", "Ti", "Ti", "Ti", "Ti", "Ti", "Ti", "Ti", "Ti", "Ti", "Ti", "Ti", "Ti", "Ti", "Ti", "Ti", "Ti", "Ti", "Ti", "Ti", "Ti", "Ti", "Ti", "Ti", "Ti", "Ti", "Ti", "Ti", "Ti", "Ti", "Ti", "Ti", "Ti", "Ti", "Ti", "Ti", "Ti", "Ti", "Ti", "Ti", "Ti", "Ti", "Ti", "Ti", "Ti", "Ti", "Ti", "Ti", "Ti", "Ti", "Ti", "Ti", "Ti", "Ti", "Ti", "Ti", "Ti", "Ti", "Ti", "Ti", "Ti", "Ti", "Ti", "Ti", "Ti", "Ti", "Ti", "Ti", "Ti", "Ti", "Ti", "Ti", "Ti", "Ti", "Ti"], "cell": [[11.7404, 0.0, 0.0], [-5.8702, 10.167485, 0.0], [0.0, 0.0, 13.9107]], "positions": [[0.0, 0.0, 0.0], [0.0, 1.694581, 2.31845], [0.0, 0.0, 4.6369], [0.0, 1.694581, 6.95535], [0.0, 0.0, 9.2738], [0.0, 1.694581, 11.59225], [-1.46755, 2.541871, 0.0], [-1.46755, 4.236452, 2.31845], [-1.46755, 2.541871, 4.6369], [-1.46755, 4.236452, 6.95535], [-1.46755, 2.541871, 9.2738], [-1.46755, 4.236452, 11.59225], [-2.9351, 5.083742, 0.0], [-2.9351, 6.778323, 2.31845], [-2.9351, 5.083742, 4.6369], [-2.9351, 6.778323, 6.95535], [-2.9351, 5.083742, 9.2738], [-2.9351, 6.778323, 11.59225], [-4.40265, 7.625613, 0.0], [-4.40265, 9.320194, 2.31845], [-4.40265, 7.625613, 4.6369], [-4.40265, 9.320194, 6.95535], [-4.40265, 7.625613, 9.2738], [-4.40265, 9.320194, 11.59225], [2.9351, 0.0, 0.0], [2.9351, 1.694581, 2.31845], [2.9351, 0.0, 4.6369], [2.9351, 1.694581, 6.95535], [2.9351, 0.0, 9.2738], [2.9351, 1.694581, 11.59225], [1.46755, 2.541871, 0.0], [1.46755, 4.236452, 2.31845], [1.46755, 2.541871, 4.6369], [1.46755, 4.236452, 6.95535], [1.46755, 2.541871, 9.2738], [1.46755, 4.236452, 11.59225], [0.0, 5.083742, 0.0], [0.0, 6.778323, 2.31845], [0.0, 5.083742, 4.6369], [0.0, 6.778323, 6.95535], [0.0, 5.083742, 9.2738], [0.0, 6.778323, 11.59225], [-1.46755, 7.625613, 0.0], [-1.46755, 9.320194, 2.31845], [-1.46755, 7.625613, 4.6369], [-1.46755, 9.320194, 6.95535], [-1.46755, 7.625613, 9.2738], [-1.46755, 9.320194, 11.59225], [5.8702, 0.0, 0.0], [5.8702, 1.694581, 2.31845], [5.8702, 0.0, 4.6369], [5.8702, 1.694581, 6.95535], [5.8702, 0.0, 9.2738], [5.8702, 1.694581, 11.59225], [4.40265, 2.541871, 0.0], [4.40265, 4.236452, 2.31845], [4.40265, 2.541871, 4.6369], [4.40265, 4.236452, 6.95535], [4.40265, 2.541871, 9.2738], [4.40265, 4.236452, 11.59225], [2.9351, 5.083742, 0.0], [2.9351, 6.778323, 2.31845], [2.9351, 5.083742, 4.6369], [2.9351, 6.778323, 6.95535], [2.9351, 5.083742, 9.2738], [2.9351, 6.778323, 11.59225], [1.46755, 7.625613, 0.0], [1.46755, 9.320194, 2.31845], [1.46755, 7.625613, 4.6369], [1.46755, 9.320194, 6.95535], [1.46755, 7.625613, 9.2738], [1.46755, 9.320194, 11.59225], [8.8053, 0.0, 0.0], [8.8053, 1.694581, 2.31845], [8.8053, 0.0, 4.6369], [8.8053, 1.694581, 6.95535], [8.8053, 0.0, 9.2738], [8.8053, 1.694581, 11.59225], [7.33775, 2.541871, 0.0], [7.33775, 4.236452, 2.31845], [7.33775, 2.541871, 4.6369], [7.33775, 4.236452, 6.95535], [7.33775, 2.541871, 9.2738], [7.33775, 4.236452, 11.59225], [5.8702, 5.083742, 0.0], [5.8702, 6.778323, 2.31845], [5.8702, 5.083742, 4.6369], [5.8702, 6.778323, 6.95535], [5.8702, 5.083742, 9.2738], [5.8702, 6.778323, 11.59225], [4.40265, 7.625613, 0.0], [4.40265, 9.320194, 2.31845], [4.40265, 7.625613, 4.6369], [4.40265, 9.320194, 6.95535], [4.40265, 7.625613, 9.2738], [4.40265, 9.320194, 11.59225]]}, "relaxed_by_dft_angstrom": {"symbols": ["Ti", "Ti", "Ti", "Ti", "Ti", "Ti", "Ti", "Ti", "Ti", "Ti", "Ti", "Ti", "Ti", "Ti", "Ti", "Ti", "Ti", "Ti", "Ti", "Ti", "Ti", "Ti", "Ti", "Ti", "Ti", "Ti", "Ti", "Ti", "Ti", "Ti", "Ti", "Ti", "Ti", "Ti", "Ti", "Ti", "Ti", "Ti", "Ti", "Ti", "Ti", "Ti", "Ti", "Ti", "Ti", "Ti", "Ti", "Ti", "Ti", "Ti", "Ti", "Ti", "Ti", "Ti", "Ti", "Ti", "Ti", "Ti", "Ti", "Ti", "Ti", "Ti", "Ti", "Ti", "Ti", "Ti", "Ti", "Ti", "Ti", "Ti", "Ti", "Ti", "Ti", "Ti", "Ti", "Ti", "Ti", "Ti", "Ti", "Ti", "Ti", "Ti", "Ti", "Ti", "Ti", "Ti", "Ti", "Ti", "Ti", "Ti", "Ti", "Ti", "Ti", "Ti", "Ti", "Ti"], "cell": [[11.7404, 0.0, 0.0], [-5.8702, 10.167485, 0.0], [0.0, 0.0, 13.9107]], "positions": [[-0.0, -0.0, -0.0], [0.0, 1.694581, 2.31845], [-0.0, -0.0, 4.6369], [0.0, 1.694581, 6.95535], [-0.0, -0.0, 9.2738], [0.0, 1.694581, 11.59225], [-1.46755, 2.541871, -0.0], [-1.46755, 4.236452, 2.31845], [-1.46755, 2.541871, 4.6369], [-1.46755, 4.236452, 6.95535], [-1.46755, 2.541871, 9.2738], [-1.46755, 4.236452, 11.59225], [-2.9351, 5.083742, -0.0], [-2.9351, 6.778323, 2.31845], [-2.9351, 5.083742, 4.6369], [-2.9351, 6.778323, 6.95535], [-2.9351, 5.083742, 9.2738], [-2.9351, 6.778323, 11.59225], [-4.40265, 7.625613, -0.0], [-4.40265, 9.320194, 2.31845], [-4.40265, 7.625613, 4.6369], [-4.40265, 9.320194, 6.95535], [-4.40265, 7.625613, 9.2738], [-4.40265, 9.320194, 11.59225], [2.9351, -0.0, -0.0], [2.9351, 1.694581, 2.31845], [2.9351, -0.0, 4.6369], [2.9351, 1.694581, 6.95535], [2.9351, -0.0, 9.2738], [2.9351, 1.694581, 11.59225], [1.46755, 2.541871, -0.0], [1.46755, 4.236452, 2.31845], [1.46755, 2.541871, 4.6369], [1.46755, 4.236452, 6.95535], [1.46755, 2.541871, 9.2738], [1.46755, 4.236452, 11.59225], [-0.0, 5.083742, -0.0], [-0.0, 6.778323, 2.31845], [-0.0, 5.083742, 4.6369], [-0.0, 6.778323, 6.95535], [-0.0, 5.083742, 9.2738], [-0.0, 6.778323, 11.59225], [-1.46755, 7.625613, -0.0], [-1.46755, 9.320194, 2.31845], [-1.46755, 7.625613, 4.6369], [-1.46755, 9.320194, 6.95535], [-1.46755, 7.625613, 9.2738], [-1.46755, 9.320194, 11.59225], [5.8702, -0.0, -0.0], [5.8702, 1.694581, 2.31845], [5.8702, -0.0, 4.6369], [5.8702, 1.694581, 6.95535], [5.8702, -0.0, 9.2738], [5.8702, 1.694581, 11.59225], [4.40265, 2.541871, -0.0], [4.40265, 4.236452, 2.31845], [4.40265, 2.541871, 4.6369], [4.40265, 4.236452, 6.95535], [4.40265, 2.541871, 9.2738], [4.40265, 4.236452, 11.59225], [2.9351, 5.083742, -0.0], [2.9351, 6.778323, 2.31845], [2.9351, 5.083742, 4.6369], [2.9351, 6.778323, 6.95535], [2.9351, 5.083742, 9.2738], [2.9351, 6.778323, 11.59225], [1.46755, 7.625613, -0.0], [1.46755, 9.320194, 2.31845], [1.46755, 7.625613, 4.6369], [1.46755, 9.320194, 6.95535], [1.46755, 7.625613, 9.2738], [1.46755, 9.320194, 11.59225], [8.8053, -0.0, -0.0], [8.8053, 1.694581, 2.31845], [8.8053, -0.0, 4.6369], [8.8053, 1.694581, 6.95535], [8.8053, -0.0, 9.2738], [8.8053, 1.694581, 11.59225], [7.33775, 2.541871, -0.0], [7.33775, 4.236452, 2.31845], [7.33775, 2.541871, 4.6369], [7.33775, 4.236452, 6.95535], [7.33775, 2.541871, 9.2738], [7.33775, 4.236452, 11.59225], [5.8702, 5.083742, -0.0], [5.8702, 6.778323, 2.31845], [5.8702, 5.083742, 4.6369], [5.8702, 6.778323, 6.95535], [5.8702, 5.083742, 9.2738], [5.8702, 6.778323, 11.59225], [4.40265, 7.625613, -0.0], [4.40265, 9.320194, 2.31845], [4.40265, 7.625613, 4.6369], [4.40265, 9.320194, 6.95535], [4.40265, 7.625613, 9.2738], [4.40265, 9.320194, 11.59225]]}}, {"cell": "grain with one Hf", "site": "in place of one Ti, 12 neighbours at 2.92–2.98 Å and the next at 4.09", "energy_from_the_grain_eV": 0.0, "k_mesh": [5, 5, 4], "energy_eV": -253647.79209677473, "stress_GPa": [[-0.459, -0.0, -0.0], [-0.0, -0.459, -0.0], [-0.0, -0.0, -0.4421]], "total_site_moment_bohr_magnetons": 0.0, "start_made_by": "relaxation in the learned potential PET-MAD", "start_angstrom": {"symbols": ["Hf", "Ti", "Ti", "Ti", "Ti", "Ti", "Ti", "Ti", "Ti", "Ti", "Ti", "Ti", "Ti", "Ti", "Ti", "Ti", "Ti", "Ti", "Ti", "Ti", "Ti", "Ti", "Ti", "Ti", "Ti", "Ti", "Ti", "Ti", "Ti", "Ti", "Ti", "Ti", "Ti", "Ti", "Ti", "Ti", "Ti", "Ti", "Ti", "Ti", "Ti", "Ti", "Ti", "Ti", "Ti", "Ti", "Ti", "Ti", "Ti", "Ti", "Ti", "Ti", "Ti", "Ti", "Ti", "Ti", "Ti", "Ti", "Ti", "Ti", "Ti", "Ti", "Ti", "Ti", "Ti", "Ti", "Ti", "Ti", "Ti", "Ti", "Ti", "Ti", "Ti", "Ti", "Ti", "Ti", "Ti", "Ti", "Ti", "Ti", "Ti", "Ti", "Ti", "Ti", "Ti", "Ti", "Ti", "Ti", "Ti", "Ti", "Ti", "Ti", "Ti", "Ti", "Ti", "Ti"], "cell": [[11.7404, 0.0, 0.0], [-5.8702, 10.167485, 0.0], [0.0, 0.0, 13.9107]], "positions": [[0.000944, 0.003896, 0.004883], [0.000944, 1.740553, 2.353945], [0.000944, 0.003896, 4.642892], [0.000944, 1.693016, 6.960233], [0.000944, 0.003896, 9.277575], [0.000944, 1.740553, 11.566521], [-1.478309, 2.588461, 0.004883], [-1.472773, 4.246706, 2.331333], [-1.470209, 2.546802, 4.64907], [-1.463838, 4.241854, 6.960233], [-1.470209, 2.546802, 9.271397], [-1.472773, 4.246706, 11.589134], [-2.929416, 5.090375, 0.004883], [-2.931734, 6.7737, 2.331333], [-2.935991, 5.086579, 4.64806], [-2.931468, 6.783863, 6.960233], [-2.935991, 5.086579, 9.272406], [-2.931734, 6.7737, 11.589134], [-4.370584, 7.598028, 0.004883], [-4.365267, 9.303053, 2.353945], [-4.402612, 7.625873, 4.64907], [-4.406435, 9.326821, 6.960233], [-4.402612, 7.625873, 9.271397], [-4.365267, 9.303053, 11.566521], [2.978869, -0.007315, 0.004883], [2.920915, 1.689742, 2.319933], [2.938741, 0.006499, 4.64907], [2.941832, 1.701819, 6.960233], [2.938741, 0.006499, 9.271397], [2.920915, 1.689742, 11.600533], [1.480197, 2.588461, 0.004883], [1.474661, 4.246706, 2.331333], [1.472097, 2.546802, 4.64907], [1.465726, 4.241854, 6.960233], [1.472097, 2.546802, 9.271397], [1.474661, 4.246706, 11.589134], [0.000944, 5.092748, 0.004883], [0.000944, 6.78222, 2.328548], [0.000944, 5.08598, 4.64271], [0.000944, 6.78222, 6.960233], [0.000944, 5.08598, 9.277757], [0.000944, 6.78222, 11.591919], [-1.462181, 7.626955, 0.004883], [-1.458016, 9.326253, 2.331333], [-1.468043, 7.630339, 4.64271], [-1.466686, 9.320941, 6.960233], [-1.468043, 7.630339, 9.277757], [-1.458016, 9.326253, 11.589134], [5.871144, -0.001577, 0.004883], [5.871144, 1.696528, 2.321952], [5.871144, 0.006015, 4.64806], [5.871144, 1.700146, 6.960233], [5.871144, 0.006015, 9.272406], [5.871144, 1.696528, 11.598514], [4.40851, 2.548605, 0.004883], [4.401906, 4.241323, 2.321952], [4.404273, 2.54616, 4.637387], [4.40504, 4.239514, 6.960233], [4.404273, 2.54616, 9.283079], [4.401906, 4.241323, 11.598514], [2.931304, 5.090375, 0.004883], [2.933622, 6.7737, 2.331333], [2.937879, 5.086579, 4.64806], [2.933356, 6.783863, 6.960233], [2.937879, 5.086579, 9.272406], [2.933622, 6.7737, 11.589134], [1.464069, 7.626955, 0.004883], [1.459905, 9.326253, 2.331333], [1.469931, 7.630339, 4.64271], [1.468574, 9.320941, 6.960233], [1.469931, 7.630339, 9.277757], [1.459905, 9.326253, 11.589134], [8.763419, -0.007315, 0.004883], [8.821374, 1.689742, 2.319933], [8.803547, 0.006499, 4.64907], [8.800456, 1.701819, 6.960233], [8.803547, 0.006499, 9.271397], [8.821374, 1.689742, 11.600533], [7.333779, 2.548605, 0.004883], [7.340382, 4.241323, 2.321952], [7.338015, 2.54616, 4.637387], [7.337248, 4.239514, 6.960233], [7.338015, 2.54616, 9.283079], [7.340382, 4.241323, 11.598514], [5.871144, 5.081963, 0.004883], [5.871144, 6.79969, 2.319933], [5.871144, 5.086854, 4.637387], [5.871144, 6.775536, 6.960233], [5.871144, 5.086854, 9.283079], [5.871144, 6.79969, 11.600533], [4.372472, 7.598028, 0.004883], [4.367155, 9.303053, 2.353945], [4.4045, 7.625873, 4.64907], [4.408324, 9.326821, 6.960233], [4.4045, 7.625873, 9.271397], [4.367155, 9.303053, 11.566521]]}, "relaxed_by_dft_angstrom": {"symbols": ["Hf", "Ti", "Ti", "Ti", "Ti", "Ti", "Ti", "Ti", "Ti", "Ti", "Ti", "Ti", "Ti", "Ti", "Ti", "Ti", "Ti", "Ti", "Ti", "Ti", "Ti", "Ti", "Ti", "Ti", "Ti", "Ti", "Ti", "Ti", "Ti", "Ti", "Ti", "Ti", "Ti", "Ti", "Ti", "Ti", "Ti", "Ti", "Ti", "Ti", "Ti", "Ti", "Ti", "Ti", "Ti", "Ti", "Ti", "Ti", "Ti", "Ti", "Ti", "Ti", "Ti", "Ti", "Ti", "Ti", "Ti", "Ti", "Ti", "Ti", "Ti", "Ti", "Ti", "Ti", "Ti", "Ti", "Ti", "Ti", "Ti", "Ti", "Ti", "Ti", "Ti", "Ti", "Ti", "Ti", "Ti", "Ti", "Ti", "Ti", "Ti", "Ti", "Ti", "Ti", "Ti", "Ti", "Ti", "Ti", "Ti", "Ti", "Ti", "Ti", "Ti", "Ti", "Ti", "Ti"], "cell": [[11.7404, 0.0, 0.0], [-5.8702, 10.167485, 0.0], [0.0, 0.0, 13.9107]], "positions": [[0.000944, 0.003896, 0.004883], [0.000944, 1.740553, 2.353945], [0.000944, 0.003896, 4.642892], [0.000944, 1.693016, 6.960233], [0.000944, 0.003896, 9.277575], [0.000944, 1.740553, 11.566521], [-1.478309, 2.588461, 0.004883], [-1.472773, 4.246706, 2.331333], [-1.470209, 2.546802, 4.64907], [-1.463838, 4.241854, 6.960233], [-1.470209, 2.546802, 9.271397], [-1.472773, 4.246706, 11.589134], [-2.929416, 5.090375, 0.004883], [-2.931734, 6.7737, 2.331333], [-2.935991, 5.086579, 4.64806], [-2.931468, 6.783864, 6.960233], [-2.935991, 5.086579, 9.272406], [-2.931734, 6.7737, 11.589134], [-4.370584, 7.598028, 0.004883], [-4.365267, 9.303053, 2.353945], [-4.402612, 7.625873, 4.64907], [-4.406435, 9.326821, 6.960233], [-4.402612, 7.625873, 9.271397], [-4.365267, 9.303053, 11.566521], [2.978869, -0.007315, 0.004883], [2.920914, 1.689742, 2.319933], [2.938741, 0.006499, 4.64907], [2.941832, 1.701819, 6.960233], [2.938741, 0.006499, 9.271397], [2.920914, 1.689742, 11.600533], [1.480197, 2.588461, 0.004883], [1.474661, 4.246706, 2.331333], [1.472097, 2.546802, 4.64907], [1.465726, 4.241854, 6.960233], [1.472097, 2.546802, 9.271397], [1.474661, 4.246706, 11.589134], [0.000944, 5.092748, 0.004883], [0.000944, 6.78222, 2.328548], [0.000944, 5.08598, 4.64271], [0.000944, 6.78222, 6.960233], [0.000944, 5.08598, 9.277757], [0.000944, 6.78222, 11.591919], [-1.462181, 7.626955, 0.004883], [-1.458017, 9.326253, 2.331333], [-1.468043, 7.630339, 4.64271], [-1.466686, 9.320941, 6.960233], [-1.468043, 7.630339, 9.277757], [-1.458017, 9.326253, 11.589134], [5.871144, -0.001577, 0.004883], [5.871144, 1.696528, 2.321952], [5.871144, 0.006015, 4.64806], [5.871144, 1.700146, 6.960233], [5.871144, 0.006015, 9.272406], [5.871144, 1.696528, 11.598514], [4.408509, 2.548605, 0.004883], [4.401906, 4.241323, 2.321952], [4.404273, 2.54616, 4.637387], [4.40504, 4.239514, 6.960233], [4.404273, 2.54616, 9.283079], [4.401906, 4.241323, 11.598514], [2.931304, 5.090375, 0.004883], [2.933622, 6.7737, 2.331333], [2.937879, 5.086579, 4.64806], [2.933356, 6.783864, 6.960233], [2.937879, 5.086579, 9.272406], [2.933622, 6.7737, 11.589134], [1.464069, 7.626955, 0.004883], [1.459905, 9.326253, 2.331333], [1.469931, 7.630339, 4.64271], [1.468574, 9.320941, 6.960233], [1.469931, 7.630339, 9.277757], [1.459905, 9.326253, 11.589134], [8.763419, -0.007315, 0.004883], [8.821374, 1.689742, 2.319933], [8.803547, 0.006499, 4.64907], [8.800456, 1.701819, 6.960233], [8.803547, 0.006499, 9.271397], [8.821374, 1.689742, 11.600533], [7.333779, 2.548605, 0.004883], [7.340382, 4.241323, 2.321952], [7.338015, 2.54616, 4.637387], [7.337248, 4.239514, 6.960233], [7.338015, 2.54616, 9.283079], [7.340382, 4.241323, 11.598514], [5.871144, 5.081963, 0.004883], [5.871144, 6.79969, 2.319933], [5.871144, 5.086854, 4.637387], [5.871144, 6.775536, 6.960233], [5.871144, 5.086854, 9.283079], [5.871144, 6.79969, 11.600533], [4.372472, 7.598028, 0.004883], [4.367155, 9.303053, 2.353945], [4.4045, 7.625873, 4.64907], [4.408323, 9.326821, 6.960233], [4.4045, 7.625873, 9.271397], [4.367155, 9.303053, 11.566521]]}}, {"cell": "clean Σ13(31-40) tilt boundary", "k_mesh": [4, 3, 2], "energy_eV": -280478.9120762817, "stress_GPa": [[-3.136, -0.0759, -0.1435], [-0.0759, -0.3206, -0.0244], [-0.1435, -0.0244, -0.8672]], "total_site_moment_bohr_magnetons": 0.0, "start_made_by": "relaxation in the learned potential PET-MAD", "start_angstrom": {"symbols": ["Ti", "Ti", "Ti", "Ti", "Ti", "Ti", "Ti", "Ti", "Ti", "Ti", "Ti", "Ti", "Ti", "Ti", "Ti", "Ti", "Ti", "Ti", "Ti", "Ti", "Ti", "Ti", "Ti", "Ti", "Ti", "Ti", "Ti", "Ti", "Ti", "Ti", "Ti", "Ti", "Ti", "Ti", "Ti", "Ti", "Ti", "Ti", "Ti", "Ti", "Ti", "Ti", "Ti", "Ti", "Ti", "Ti", "Ti", "Ti", "Ti", "Ti", "Ti", "Ti", "Ti", "Ti", "Ti", "Ti", "Ti", "Ti", "Ti", "Ti", "Ti", "Ti", "Ti", "Ti", "Ti", "Ti", "Ti", "Ti", "Ti", "Ti", "Ti", "Ti", "Ti", "Ti", "Ti", "Ti", "Ti", "Ti", "Ti", "Ti", "Ti", "Ti", "Ti", "Ti", "Ti", "Ti", "Ti", "Ti", "Ti", "Ti", "Ti", "Ti", "Ti", "Ti", "Ti", "Ti", "Ti", "Ti", "Ti", "Ti", "Ti", "Ti", "Ti", "Ti", "Ti", "Ti", "Ti", "Ti", "Ti", "Ti", "Ti", "Ti"], "cell": [[9.2738, 0.0, 0.0], [0.0, 10.582654, 0.0], [2.086605, -4.938572, 19.524311]], "positions": [[8.28454, 0.054344, 15.128377], [10.50137, 6.194177, 14.885966], [7.538523, 2.852863, 15.818952], [10.363365, -1.494287, 15.483573], [8.005874, 5.680644, 16.382661], [10.213457, 1.228113, 16.4364], [7.984972, -2.030272, 17.153544], [10.044853, 4.093215, 16.814181], [7.900077, 0.761094, 18.014877], [10.309619, -3.689929, 17.655989], [7.80404, 3.67524, 18.53224], [10.24223, -0.876169, 18.376243], [7.956606, -4.107916, 19.294708], [10.191912, 2.090138, 19.084585], [1.199149, 3.616692, 0.462917], [3.434455, 9.814746, 0.252795], [1.148831, 6.582999, 1.17126], [3.587021, 2.03159, 1.015263], [1.081442, 9.396759, 1.891513], [3.490984, 4.945736, 1.532626], [1.346208, 1.613615, 2.733321], [3.40609, 7.737102, 2.393959], [1.177604, 4.478717, 3.111103], [3.385187, 0.026186, 3.164842], [1.027696, 7.201117, 4.06393], [3.852539, 2.853967, 3.72855], [0.889691, -0.487348, 4.661536], [3.106521, 5.652486, 4.419126], [9.22433, 2.667513, 14.161333], [3.19349, -2.632634, 14.402546], [8.777668, 5.357126, 13.477312], [1.925109, 0.89383, 13.749151], [9.54044, -2.452385, 12.815077], [2.073404, 3.833525, 13.125368], [9.078475, 0.382243, 12.218897], [2.203842, 6.518549, 12.106542], [9.113709, 3.333952, 11.418415], [2.378839, -1.214925, 11.834881], [9.151986, 6.068601, 10.530876], [2.144233, 1.670867, 11.042547], [9.231581, -1.655996, 10.125378], [2.240914, 4.457767, 10.149531], [9.150147, 1.249063, 9.397972], [2.15948, 7.362826, 9.422124], [9.246828, 4.035963, 8.504955], [2.239075, -0.361771, 9.016626], [9.012222, 6.921755, 7.712621], [2.277352, 2.372878, 8.129088], [9.187219, -0.811719, 7.44096], [2.312587, 5.324586, 7.328606], [9.317657, 1.873305, 6.422135], [1.850622, 8.159215, 6.732426], [9.465952, 4.813, 5.798351], [2.613393, 0.349703, 6.07019], [8.197571, 8.339464, 5.144956], [2.166732, 3.039317, 5.38617], [3.64764, 0.054344, 15.128377], [5.86447, 6.194177, 14.885966], [2.901623, 2.852863, 15.818952], [5.726465, -1.494287, 15.483573], [3.368974, 5.680644, 16.382661], [5.576557, 1.228113, 16.4364], [3.348072, -2.030272, 17.153544], [5.407953, 4.093215, 16.814181], [3.263177, 0.761094, 18.014877], [5.672719, -3.689929, 17.655989], [3.16714, 3.67524, 18.53224], [5.60533, -0.876169, 18.376243], [3.319706, -4.107916, 19.294708], [5.555012, 2.090138, 19.084585], [5.836049, 3.616692, 0.462917], [8.071355, 9.814746, 0.252795], [5.785731, 6.582999, 1.17126], [8.223921, 2.03159, 1.015263], [5.718342, 9.396759, 1.891513], [8.127884, 4.945736, 1.532626], [5.983108, 1.613615, 2.733321], [8.04299, 7.737102, 2.393959], [5.814504, 4.478717, 3.111103], [8.022087, 0.026186, 3.164842], [5.664596, 7.201117, 4.06393], [8.489439, 2.853967, 3.72855], [5.526591, -0.487348, 4.661536], [7.743421, 5.652486, 4.419126], [4.58743, 2.667513, 14.161333], [7.83039, -2.632634, 14.402546], [4.140768, 5.357126, 13.477312], [6.562009, 0.89383, 13.749151], [4.90354, -2.452385, 12.815077], [6.710304, 3.833525, 13.125368], [4.441575, 0.382243, 12.218897], [6.840742, 6.518549, 12.106542], [4.476809, 3.333952, 11.418415], [7.015739, -1.214925, 11.834881], [4.515086, 6.068601, 10.530876], [6.781133, 1.670867, 11.042547], [4.594681, -1.655996, 10.125378], [6.877814, 4.457767, 10.149531], [4.513247, 1.249063, 9.397972], [6.79638, 7.362826, 9.422124], [4.609928, 4.035963, 8.504955], [6.875975, -0.361771, 9.016626], [4.375322, 6.921755, 7.712621], [6.914252, 2.372878, 8.129088], [4.550319, -0.811719, 7.44096], [6.949487, 5.324586, 7.328606], [4.680757, 1.873305, 6.422135], [6.487522, 8.159215, 6.732426], [4.829052, 4.813, 5.798351], [7.250293, 0.349703, 6.07019], [3.560671, 8.339464, 5.144956], [6.803632, 3.039317, 5.38617]]}, "relaxed_by_dft_angstrom": {"symbols": ["Ti", "Ti", "Ti", "Ti", "Ti", "Ti", "Ti", "Ti", "Ti", "Ti", "Ti", "Ti", "Ti", "Ti", "Ti", "Ti", "Ti", "Ti", "Ti", "Ti", "Ti", "Ti", "Ti", "Ti", "Ti", "Ti", "Ti", "Ti", "Ti", "Ti", "Ti", "Ti", "Ti", "Ti", "Ti", "Ti", "Ti", "Ti", "Ti", "Ti", "Ti", "Ti", "Ti", "Ti", "Ti", "Ti", "Ti", "Ti", "Ti", "Ti", "Ti", "Ti", "Ti", "Ti", "Ti", "Ti", "Ti", "Ti", "Ti", "Ti", "Ti", "Ti", "Ti", "Ti", "Ti", "Ti", "Ti", "Ti", "Ti", "Ti", "Ti", "Ti", "Ti", "Ti", "Ti", "Ti", "Ti", "Ti", "Ti", "Ti", "Ti", "Ti", "Ti", "Ti", "Ti", "Ti", "Ti", "Ti", "Ti", "Ti", "Ti", "Ti", "Ti", "Ti", "Ti", "Ti", "Ti", "Ti", "Ti", "Ti", "Ti", "Ti", "Ti", "Ti", "Ti", "Ti", "Ti", "Ti", "Ti", "Ti", "Ti", "Ti"], "cell": [[9.2738, 0.0, 0.0], [0.0, 10.582654, 0.0], [2.086605, -4.938572, 19.524311]], "positions": [[8.266245, -0.003844, 15.125327], [10.488684, 6.119645, 14.911225], [7.601742, 2.863128, 15.837667], [10.343627, -1.551484, 15.533203], [7.991599, 5.681297, 16.443662], [10.244124, 1.194685, 16.413109], [7.950306, -2.040427, 17.19225], [10.093816, 4.073308, 16.882448], [7.910004, 0.767075, 17.980974], [10.285554, -3.683872, 17.661337], [7.833141, 3.657098, 18.557568], [10.222191, -0.878294, 18.394464], [7.947344, -4.088056, 19.29952], [10.214422, 2.043683, 19.083473], [1.176639, 3.663147, 0.464029], [3.443718, 9.794886, 0.247982], [1.16887, 6.585124, 1.153038], [3.55792, 2.049732, 0.989935], [1.105507, 9.390702, 1.886165], [3.481057, 4.939755, 1.566528], [1.297245, 1.633522, 2.665054], [3.440755, 7.747257, 2.355253], [1.146937, 4.512145, 3.134393], [3.399462, 0.025533, 3.103841], [1.047434, 7.258314, 4.0143], [3.789319, 2.843702, 3.709835], [0.902377, -0.412815, 4.636277], [3.124816, 5.710673, 4.422176], [9.23041, 2.62554, 14.116963], [3.206888, -2.692462, 14.452464], [8.82481, 5.311663, 13.444288], [1.936064, 0.812288, 13.72427], [9.512648, -2.419723, 12.813399], [2.11737, 3.764682, 13.100728], [9.10428, 0.410212, 12.159538], [2.169004, 6.491472, 12.125931], [9.143169, 3.333716, 11.389454], [2.366476, -1.235673, 11.780823], [9.128286, 6.096689, 10.534258], [2.159727, 1.670412, 11.020416], [9.245279, -1.649528, 10.119512], [2.241889, 4.450624, 10.15898], [9.149172, 1.256206, 9.388523], [2.145783, 7.356358, 9.427991], [9.231334, 4.036418, 8.527087], [2.262776, -0.389859, 9.013244], [9.024585, 6.942502, 7.76668], [2.247892, 2.373114, 8.158049], [9.222057, -0.784643, 7.421572], [2.286781, 5.296618, 7.387965], [9.273691, 1.942148, 6.446775], [1.878413, 8.126553, 6.734103], [9.454997, 4.894541, 5.823233], [2.566251, 0.395167, 6.103214], [8.184173, 8.399292, 5.095038], [2.160651, 3.08129, 5.43054], [3.629345, -0.003844, 15.125327], [5.851784, 6.119645, 14.911225], [2.964842, 2.863128, 15.837667], [5.706727, -1.551484, 15.533203], [3.354699, 5.681297, 16.443662], [5.607224, 1.194685, 16.413109], [3.313406, -2.040427, 17.19225], [5.456916, 4.073308, 16.882448], [3.273104, 0.767075, 17.980974], [5.648654, -3.683872, 17.661337], [3.196241, 3.657098, 18.557568], [5.585291, -0.878294, 18.394464], [3.310444, -4.088056, 19.29952], [5.577522, 2.043683, 19.083473], [5.813539, 3.663147, 0.464029], [8.080618, 9.794886, 0.247982], [5.80577, 6.585124, 1.153038], [8.19482, 2.049732, 0.989935], [5.742407, 9.390702, 1.886165], [8.117957, 4.939755, 1.566528], [5.934145, 1.633522, 2.665054], [8.077655, 7.747257, 2.355253], [5.783837, 4.512145, 3.134393], [8.036362, 0.025533, 3.103841], [5.684334, 7.258314, 4.0143], [8.426219, 2.843702, 3.709835], [5.539277, -0.412815, 4.636277], [7.761716, 5.710673, 4.422176], [4.59351, 2.62554, 14.116963], [7.843788, -2.692462, 14.452464], [4.18791, 5.311663, 13.444288], [6.572964, 0.812288, 13.72427], [4.875748, -2.419723, 12.813399], [6.75427, 3.764682, 13.100728], [4.46738, 0.410212, 12.159538], [6.805904, 6.491472, 12.125931], [4.506269, 3.333716, 11.389454], [7.003376, -1.235673, 11.780823], [4.491386, 6.096689, 10.534258], [6.796627, 1.670412, 11.020416], [4.608379, -1.649528, 10.119512], [6.878789, 4.450624, 10.15898], [4.512272, 1.256206, 9.388523], [6.782683, 7.356358, 9.427991], [4.594434, 4.036418, 8.527087], [6.899676, -0.389859, 9.013244], [4.387685, 6.942502, 7.76668], [6.884792, 2.373114, 8.158049], [4.585157, -0.784643, 7.421572], [6.923681, 5.296618, 7.387965], [4.636791, 1.942148, 6.446775], [6.515313, 8.126553, 6.734103], [4.818097, 4.894541, 5.823233], [7.203151, 0.395167, 6.103214], [3.547273, 8.399292, 5.095038], [6.797551, 3.08129, 5.43054]]}}, {"cell": "Σ13(31-40) tilt boundary with one Hf", "site": "in place of one Ti, 0.1 Å from site 16, 12 neighbours at 2.72–3.12 Å and the next at 3.97", "energy_from_the_grain_eV": -0.011, "k_mesh": [4, 3, 2], "energy_eV": -293707.4499310503, "stress_GPa": [[-3.522, -0.0732, -0.1597], [-0.0732, -0.6097, -0.0282], [-0.1597, -0.0282, -1.1408]], "total_site_moment_bohr_magnetons": 0.0, "start_made_by": "relaxation in the learned potential PET-MAD", "start_angstrom": {"symbols": ["Ti", "Ti", "Ti", "Ti", "Ti", "Ti", "Ti", "Ti", "Ti", "Ti", "Ti", "Ti", "Ti", "Ti", "Ti", "Ti", "Ti", "Ti", "Ti", "Ti", "Ti", "Ti", "Ti", "Ti", "Ti", "Ti", "Ti", "Ti", "Ti", "Ti", "Ti", "Ti", "Ti", "Ti", "Hf", "Ti", "Ti", "Ti", "Ti", "Ti", "Ti", "Ti", "Ti", "Ti", "Ti", "Ti", "Ti", "Ti", "Ti", "Ti", "Ti", "Ti", "Ti", "Ti", "Ti", "Ti", "Ti", "Ti", "Ti", "Ti", "Ti", "Ti", "Ti", "Ti", "Ti", "Ti", "Ti", "Ti", "Ti", "Ti", "Ti", "Ti", "Ti", "Ti", "Ti", "Ti", "Ti", "Ti", "Ti", "Ti", "Ti", "Ti", "Ti", "Ti", "Ti", "Ti", "Ti", "Ti", "Ti", "Ti", "Ti", "Ti", "Ti", "Ti", "Ti", "Ti", "Ti", "Ti", "Ti", "Ti", "Ti", "Ti", "Ti", "Ti", "Ti", "Ti", "Ti", "Ti", "Ti", "Ti", "Ti", "Ti"], "cell": [[9.2738, 0.0, 0.0], [0.0, 10.582654, 0.0], [2.086605, -4.938572, 19.524311]], "positions": [[8.246606, 0.003287, 15.184326], [10.490424, 6.118034, 14.921718], [7.609698, 2.864837, 15.858417], [10.347137, -1.538597, 15.530125], [7.999248, 5.68527, 16.455659], [10.251815, 1.204373, 16.430975], [7.959483, -2.047195, 17.202497], [10.103662, 4.082667, 16.909114], [7.917302, 0.77449, 18.006052], [10.29447, -3.678222, 17.668051], [7.836284, 3.660649, 18.577185], [10.225425, -0.873386, 18.399223], [7.954879, -4.08599, 19.306082], [10.21967, 2.053244, 19.095556], [1.180455, 3.667105, 0.471433], [3.449396, 9.80064, 0.261081], [1.171395, 6.59282, 1.168466], [3.560701, 2.051559, 0.996144], [1.109242, 9.398821, 1.896843], [3.484052, 4.947662, 1.566175], [1.298092, 1.640698, 2.672334], [3.442511, 7.755782, 2.365725], [1.148558, 4.521682, 3.137637], [3.401399, 0.038037, 3.116939], [1.049446, 7.266664, 4.027307], [3.79126, 2.854306, 3.703081], [0.902787, -0.407371, 4.640335], [3.133096, 5.721444, 4.4185], [9.2599, 2.670218, 14.163033], [3.202477, -2.697199, 14.459027], [8.817175, 5.316855, 13.457676], [2.010325, 0.84854, 13.752487], [9.52123, -2.455474, 12.814454], [2.123183, 3.763362, 13.110877], [9.099759, 0.430671, 12.176377], [2.170125, 6.46973, 12.129001], [9.145438, 3.374464, 11.378386], [2.37108, -1.255342, 11.785776], [9.122759, 6.10031, 10.523279], [2.184639, 1.695976, 11.003372], [9.235704, -1.678766, 10.09609], [2.245607, 4.459692, 10.146549], [9.151458, 1.295285, 9.356843], [2.144406, 7.357471, 9.427068], [9.231033, 4.045552, 8.516095], [2.253662, -0.378665, 9.03209], [9.021269, 6.949105, 7.764087], [2.251741, 2.381671, 8.141911], [9.222647, -0.773714, 7.417001], [2.287262, 5.306353, 7.377822], [9.272233, 1.95218, 6.436189], [1.877862, 8.139872, 6.741663], [9.454285, 4.902505, 5.820253], [2.559344, 0.402556, 6.11159], [8.180826, 8.408415, 5.096553], [2.163031, 3.088482, 5.423085], [3.654302, -0.007334, 15.144881], [5.864269, 6.102652, 14.915258], [2.979342, 2.870186, 15.854822], [5.705666, -1.576367, 15.554182], [3.367495, 5.689787, 16.453563], [5.618209, 1.191679, 16.430366], [3.314164, -2.038877, 17.205939], [5.46493, 4.075111, 16.902999], [3.277765, 0.771527, 17.999451], [5.654743, -3.684528, 17.673764], [3.201913, 3.662757, 18.575457], [5.5923, -0.88124, 18.401115], [3.316104, -4.085241, 19.30737], [5.580305, 2.050655, 19.095851], [5.818208, 3.664648, 0.47402], [8.086196, 9.801684, 0.260688], [5.807535, 6.593561, 1.171], [8.197136, 2.055315, 0.993911], [5.745803, 9.399207, 1.89913], [8.120511, 4.949989, 1.565454], [5.935013, 1.638339, 2.6737], [8.07959, 7.756882, 2.365229], [5.786222, 4.518949, 3.13834], [8.03921, 0.03902, 3.11396], [5.68497, 7.263845, 4.028343], [8.427785, 2.856147, 3.702477], [5.541226, -0.410042, 4.640832], [7.768693, 5.721607, 4.418228], [4.595486, 2.612686, 14.123804], [7.843314, -2.680483, 14.445001], [4.195097, 5.304333, 13.457641], [6.533739, 0.773237, 13.757388], [4.86748, -2.434452, 12.819498], [6.770218, 3.720978, 13.107681], [4.471743, 0.400931, 12.146198], [6.797801, 6.450048, 12.136658], [4.502734, 3.347979, 11.395885], [6.957116, -1.292974, 11.752176], [4.487416, 6.103968, 10.533114], [6.768688, 1.693074, 11.005653], [4.592853, -1.648486, 10.110649], [6.874612, 4.45032, 10.148915], [4.513051, 1.265797, 9.377456], [6.772891, 7.356001, 9.423922], [4.592843, 4.03982, 8.526695], [6.900396, -0.382663, 9.030442], [4.385166, 6.944426, 7.761328], [6.880662, 2.380559, 8.140184], [4.583403, -0.777745, 7.424578], [6.922031, 5.303902, 7.379911], [4.635667, 1.943231, 6.430158], [6.515512, 8.136661, 6.740371], [4.815844, 4.893682, 5.825018], [7.200009, 0.402459, 6.10933], [3.545027, 8.407978, 5.09952], [6.799155, 3.085882, 5.422129]]}, "relaxed_by_dft_angstrom": {"symbols": ["Ti", "Ti", "Ti", "Ti", "Ti", "Ti", "Ti", "Ti", "Ti", "Ti", "Ti", "Ti", "Ti", "Ti", "Ti", "Ti", "Ti", "Ti", "Ti", "Ti", "Ti", "Ti", "Ti", "Ti", "Ti", "Ti", "Ti", "Ti", "Ti", "Ti", "Ti", "Ti", "Ti", "Ti", "Hf", "Ti", "Ti", "Ti", "Ti", "Ti", "Ti", "Ti", "Ti", "Ti", "Ti", "Ti", "Ti", "Ti", "Ti", "Ti", "Ti", "Ti", "Ti", "Ti", "Ti", "Ti", "Ti", "Ti", "Ti", "Ti", "Ti", "Ti", "Ti", "Ti", "Ti", "Ti", "Ti", "Ti", "Ti", "Ti", "Ti", "Ti", "Ti", "Ti", "Ti", "Ti", "Ti", "Ti", "Ti", "Ti", "Ti", "Ti", "Ti", "Ti", "Ti", "Ti", "Ti", "Ti", "Ti", "Ti", "Ti", "Ti", "Ti", "Ti", "Ti", "Ti", "Ti", "Ti", "Ti", "Ti", "Ti", "Ti", "Ti", "Ti", "Ti", "Ti", "Ti", "Ti", "Ti", "Ti", "Ti", "Ti"], "cell": [[9.2738, 0.0, 0.0], [0.0, 10.582654, 0.0], [2.086605, -4.938572, 19.524311]], "positions": [[8.234194, -0.000525, 15.187226], [10.493742, 6.109216, 14.917685], [7.599457, 2.87256, 15.853994], [10.347361, -1.543215, 15.514579], [7.997712, 5.68299, 16.447493], [10.249497, 1.200034, 16.427222], [7.962082, -2.045148, 17.202432], [10.099679, 4.073033, 16.904876], [7.91679, 0.779688, 18.006674], [10.292637, -3.684557, 17.661984], [7.838956, 3.663946, 18.576154], [10.22689, -0.87258, 18.391509], [7.952249, -4.084489, 19.30408], [10.224073, 2.049963, 19.098666], [1.18002, 3.668004, 0.470341], [3.445918, 9.799441, 0.266691], [1.174358, 6.594893, 1.172017], [3.559172, 2.055997, 0.99237], [1.10819, 9.395515, 1.901495], [3.486881, 4.944835, 1.56667], [1.292598, 1.641871, 2.662565], [3.444035, 7.753245, 2.369424], [1.149094, 4.520684, 3.140141], [3.399241, 0.038556, 3.113107], [1.047629, 7.266609, 4.03614], [3.782336, 2.854158, 3.705924], [0.901654, -0.399577, 4.639305], [3.128297, 5.719917, 4.422128], [9.260783, 2.67379, 14.178778], [3.208191, -2.700542, 14.461514], [8.809897, 5.313523, 13.449474], [2.026905, 0.842632, 13.752068], [9.518635, -2.466902, 12.805069], [2.11955, 3.76203, 13.105301], [9.09901, 0.41738, 12.216761], [2.173418, 6.474825, 12.130239], [9.142065, 3.364077, 11.374464], [2.373833, -1.254396, 11.771815], [9.126813, 6.097455, 10.525587], [2.183708, 1.687091, 10.998386], [9.231869, -1.667115, 10.097056], [2.246136, 4.461448, 10.150399], [9.154262, 1.273628, 9.360548], [2.151055, 7.357397, 9.434219], [9.232602, 4.045546, 8.521348], [2.252905, -0.386826, 9.014668], [9.02859, 6.949541, 7.762923], [2.253557, 2.382791, 8.149351], [9.217807, -0.774101, 7.412171], [2.287755, 5.304701, 7.384016], [9.275912, 1.955976, 6.435879], [1.888346, 8.136681, 6.748049], [9.452983, 4.902339, 5.825771], [2.564639, 0.405839, 6.109187], [8.180011, 8.411863, 5.095485], [2.16084, 3.089269, 5.427057], [3.642925, -0.007658, 15.157481], [5.863828, 6.102205, 14.913582], [2.974443, 2.865668, 15.853324], [5.706221, -1.57695, 15.553693], [3.364548, 5.679665, 16.446802], [5.611339, 1.198621, 16.434143], [3.314678, -2.041469, 17.202562], [5.466213, 4.074794, 16.906141], [3.27999, 0.771513, 18.00537], [5.650731, -3.685369, 17.670915], [3.205155, 3.662299, 18.573469], [5.592613, -0.880985, 18.396784], [3.313127, -4.085038, 19.306689], [5.583617, 2.048325, 19.102677], [5.818355, 3.668237, 0.472402], [8.083962, 9.798076, 0.263431], [5.813071, 6.595621, 1.171249], [8.196131, 2.057468, 0.987491], [5.744321, 9.397218, 1.902356], [8.123951, 4.944715, 1.566007], [5.930788, 1.64231, 2.6623], [8.080773, 7.754323, 2.368495], [5.785665, 4.521564, 3.140807], [8.037107, 0.038359, 3.109173], [5.68427, 7.265881, 4.036251], [8.419601, 2.853601, 3.70598], [5.540191, -0.400508, 4.639705], [7.765205, 5.720866, 4.421279], [4.593662, 2.61993, 14.123415], [7.840269, -2.681509, 14.448483], [4.194649, 5.305212, 13.445103], [6.529992, 0.783549, 13.761009], [4.864793, -2.433666, 12.822053], [6.761787, 3.726738, 13.098933], [4.476413, 0.404774, 12.141895], [6.806874, 6.475923, 12.133262], [4.498432, 3.340654, 11.391655], [6.96868, -1.275598, 11.763057], [4.492823, 6.103829, 10.538278], [6.777898, 1.690197, 10.992965], [4.594731, -1.647556, 10.104299], [6.872295, 4.456917, 10.159074], [4.514176, 1.257928, 9.371669], [6.780893, 7.354545, 9.425757], [4.596889, 4.042146, 8.527239], [6.892489, -0.388385, 9.01345], [4.391657, 6.944908, 7.76572], [6.883262, 2.381314, 8.148929], [4.579462, -0.776493, 7.41653], [6.924177, 5.304383, 7.386033], [4.638259, 1.953876, 6.432665], [6.523795, 8.13508, 6.746002], [4.816246, 4.90009, 5.827754], [7.202065, 0.405608, 6.10851], [3.544022, 8.412441, 5.095799], [6.798182, 3.089287, 5.426678]]}}, {"cell": "Σ13(31-40) tilt boundary with one Hf", "site": "in place of one Ti, 0.1 Å from site 14, 12 neighbours at 2.69–3.14 Å and the next at 3.92", "energy_from_the_grain_eV": 0.003, "k_mesh": [4, 3, 2], "energy_eV": -293707.4366662415, "stress_GPa": [[-3.5253, -0.1151, -0.1729], [-0.1151, -0.601, 0.0112], [-0.1729, 0.0112, -1.1394]], "total_site_moment_bohr_magnetons": 0.0, "start_made_by": "relaxation in the learned potential PET-MAD", "start_angstrom": {"symbols": ["Ti", "Ti", "Ti", "Ti", "Ti", "Ti", "Ti", "Ti", "Ti", "Ti", "Ti", "Ti", "Ti", "Ti", "Ti", "Ti", "Ti", "Ti", "Ti", "Ti", "Ti", "Ti", "Ti", "Ti", "Ti", "Ti", "Ti", "Ti", "Ti", "Ti", "Ti", "Ti", "Ti", "Hf", "Ti", "Ti", "Ti", "Ti", "Ti", "Ti", "Ti", "Ti", "Ti", "Ti", "Ti", "Ti", "Ti", "Ti", "Ti", "Ti", "Ti", "Ti", "Ti", "Ti", "Ti", "Ti", "Ti", "Ti", "Ti", "Ti", "Ti", "Ti", "Ti", "Ti", "Ti", "Ti", "Ti", "Ti", "Ti", "Ti", "Ti", "Ti", "Ti", "Ti", "Ti", "Ti", "Ti", "Ti", "Ti", "Ti", "Ti", "Ti", "Ti", "Ti", "Ti", "Ti", "Ti", "Ti", "Ti", "Ti", "Ti", "Ti", "Ti", "Ti", "Ti", "Ti", "Ti", "Ti", "Ti", "Ti", "Ti", "Ti", "Ti", "Ti", "Ti", "Ti", "Ti", "Ti", "Ti", "Ti", "Ti", "Ti"], "cell": [[9.2738, 0.0, 0.0], [0.0, 10.582654, 0.0], [2.086605, -4.938572, 19.524311]], "positions": [[8.267177, -0.006643, 15.14144], [10.475641, 6.166106, 14.929861], [7.595658, 2.865762, 15.852048], [10.347195, -1.542679, 15.553847], [7.996179, 5.692154, 16.468126], [10.239288, 1.200776, 16.424028], [7.9527, -2.043886, 17.208267], [10.100619, 4.080331, 16.874929], [7.909162, 0.766177, 17.997183], [10.294936, -3.686519, 17.678186], [7.840495, 3.652684, 18.57048], [10.219942, -0.879905, 18.410091], [7.950187, -4.086201, 19.310747], [10.216859, 2.047448, 19.086058], [1.175619, 3.657841, 0.473169], [3.451563, 9.797435, 0.260439], [1.167157, 6.584577, 1.164516], [3.557476, 2.050504, 1.002164], [1.107614, 9.393646, 1.892091], [3.48031, 4.945159, 1.569792], [1.298259, 1.63365, 2.677974], [3.441211, 7.75044, 2.360916], [1.147549, 4.510968, 3.139074], [3.402351, 0.029932, 3.112925], [1.048569, 7.25759, 4.018692], [3.792361, 2.846705, 3.710599], [0.902936, -0.417057, 4.638809], [3.131688, 5.713949, 4.418448], [9.157358, 2.579941, 14.120063], [3.209586, -2.670272, 14.454662], [8.806902, 5.329237, 13.467921], [1.912132, 0.766095, 13.739235], [9.517924, -2.403728, 12.821554], [2.121407, 3.756676, 13.121749], [9.101076, 0.412664, 12.159569], [2.200237, 6.543489, 12.110861], [9.114713, 3.330037, 11.365237], [2.371287, -1.224357, 11.775256], [9.134652, 6.095236, 10.554045], [2.158378, 1.65666, 10.993612], [9.250662, -1.646747, 10.125091], [2.242925, 4.458599, 10.140079], [9.146618, 1.250191, 9.377792], [2.143619, 7.358024, 9.415904], [9.228118, 4.041254, 8.523592], [2.26402, -0.38883, 8.998985], [9.025301, 6.937508, 7.769918], [2.24607, 2.377246, 8.150359], [9.223882, -0.794784, 7.422306], [2.288272, 5.296829, 7.378429], [9.272791, 1.936186, 6.444153], [1.876309, 8.125178, 6.728463], [9.453447, 4.891909, 5.824349], [2.564718, 0.395164, 6.104485], [8.184601, 8.39833, 5.096921], [2.161235, 3.080226, 5.428358], [3.644109, 0.009865, 15.13114], [5.871213, 6.137347, 14.925677], [3.006745, 2.840312, 15.897112], [5.709192, -1.542924, 15.557173], [3.36335, 5.683142, 16.434206], [5.602719, 1.200947, 16.432298], [3.314896, -2.039925, 17.202968], [5.471838, 4.091436, 16.909336], [3.267802, 0.756733, 17.996007], [5.650005, -3.67441, 17.676537], [3.195215, 3.670178, 18.574243], [5.58543, -0.878318, 18.410734], [3.315786, -4.090586, 19.308369], [5.572835, 2.052129, 19.089533], [5.813318, 3.660985, 0.477097], [8.082872, 9.797908, 0.255291], [5.804644, 6.58637, 1.1612], [8.195004, 2.047305, 1.001459], [5.746221, 9.391826, 1.897253], [8.11818, 4.945136, 1.569812], [5.935274, 1.633333, 2.677636], [8.078728, 7.75026, 2.359225], [5.785387, 4.512863, 3.139805], [8.038656, 0.029253, 3.113878], [5.686983, 7.259103, 4.01948], [8.427648, 2.846519, 3.71144], [5.539775, -0.413984, 4.6416], [7.767511, 5.713045, 4.420975], [4.637476, 2.649387, 14.1549], [7.845734, -2.680007, 14.459663], [4.257034, 5.366499, 13.434914], [6.571972, 0.816831, 13.73664], [4.88663, -2.383652, 12.823369], [6.756073, 3.776848, 13.093151], [4.461643, 0.443719, 12.16289], [6.805034, 6.507848, 12.134069], [4.521949, 3.334578, 11.371208], [7.003684, -1.223334, 11.777618], [4.496392, 6.105696, 10.529648], [6.797632, 1.671288, 11.020978], [4.608701, -1.644467, 10.121961], [6.87506, 4.46379, 10.154303], [4.516067, 1.253268, 9.38467], [6.78702, 7.361435, 9.429228], [4.594399, 4.03875, 8.520856], [6.902653, -0.39184, 9.009951], [4.388987, 6.94316, 7.76507], [6.883137, 2.379511, 8.160413], [4.590745, -0.788346, 7.421109], [6.922544, 5.300808, 7.381447], [4.636386, 1.938497, 6.445054], [6.515323, 8.127469, 6.73308], [4.818451, 4.8945, 5.822612], [7.201065, 0.395814, 6.110685], [3.547743, 8.399534, 5.095232], [6.798689, 3.082146, 5.433179]]}, "relaxed_by_dft_angstrom": {"symbols": ["Ti", "Ti", "Ti", "Ti", "Ti", "Ti", "Ti", "Ti", "Ti", "Ti", "Ti", "Ti", "Ti", "Ti", "Ti", "Ti", "Ti", "Ti", "Ti", "Ti", "Ti", "Ti", "Ti", "Ti", "Ti", "Ti", "Ti", "Ti", "Ti", "Ti", "Ti", "Ti", "Ti", "Hf", "Ti", "Ti", "Ti", "Ti", "Ti", "Ti", "Ti", "Ti", "Ti", "Ti", "Ti", "Ti", "Ti", "Ti", "Ti", "Ti", "Ti", "Ti", "Ti", "Ti", "Ti", "Ti", "Ti", "Ti", "Ti", "Ti", "Ti", "Ti", "Ti", "Ti", "Ti", "Ti", "Ti", "Ti", "Ti", "Ti", "Ti", "Ti", "Ti", "Ti", "Ti", "Ti", "Ti", "Ti", "Ti", "Ti", "Ti", "Ti", "Ti", "Ti", "Ti", "Ti", "Ti", "Ti", "Ti", "Ti", "Ti", "Ti", "Ti", "Ti", "Ti", "Ti", "Ti", "Ti", "Ti", "Ti", "Ti", "Ti", "Ti", "Ti", "Ti", "Ti", "Ti", "Ti", "Ti", "Ti", "Ti", "Ti"], "cell": [[9.2738, 0.0, 0.0], [0.0, 10.582654, 0.0], [2.086605, -4.938572, 19.524311]], "positions": [[8.262141, -0.008922, 15.145031], [10.457531, 6.175995, 14.942066], [7.586486, 2.86446, 15.847518], [10.35263, -1.537042, 15.550853], [7.99364, 5.688911, 16.475767], [10.252725, 1.196039, 16.420989], [7.957606, -2.050423, 17.203516], [10.100143, 4.072137, 16.867566], [7.913767, 0.765048, 17.999718], [10.295557, -3.69359, 17.681687], [7.846188, 3.651497, 18.567273], [10.221114, -0.88047, 18.40644], [7.948449, -4.083072, 19.311807], [10.225195, 2.042149, 19.083953], [1.1777, 3.65757, 0.471026], [3.451639, 9.791397, 0.267521], [1.172629, 6.585412, 1.163776], [3.558601, 2.051346, 1.004897], [1.106703, 9.391795, 1.896545], [3.484171, 4.942731, 1.567068], [1.296583, 1.635022, 2.675022], [3.443079, 7.74792, 2.364525], [1.14925, 4.512484, 3.137219], [3.40103, 0.030106, 3.114799], [1.046452, 7.258994, 4.024812], [3.787009, 2.848551, 3.712773], [0.901701, -0.411285, 4.641525], [3.126703, 5.713181, 4.419965], [9.144824, 2.570708, 14.116422], [3.197551, -2.677165, 14.44706], [8.810407, 5.332155, 13.466001], [1.913786, 0.773442, 13.744665], [9.51612, -2.400681, 12.825721], [2.11464, 3.750101, 13.178616], [9.106761, 0.417843, 12.146201], [2.171852, 6.522351, 12.119568], [9.12612, 3.332382, 11.370907], [2.370334, -1.230702, 11.780504], [9.123247, 6.098864, 10.540392], [2.161449, 1.66092, 10.987255], [9.244846, -1.650571, 10.12017], [2.236559, 4.459446, 10.147738], [9.144846, 1.25802, 9.374997], [2.140023, 7.35548, 9.423659], [9.231035, 4.043417, 8.521769], [2.259695, -0.388807, 9.003972], [9.026656, 6.943969, 7.767896], [2.249159, 2.37577, 8.15174], [9.219104, -0.78582, 7.418937], [2.287304, 5.301897, 7.37817], [9.274114, 1.94581, 6.441794], [1.883119, 8.131091, 6.736816], [9.451862, 4.896695, 5.82346], [2.564923, 0.398887, 6.10414], [8.182528, 8.402554, 5.09477], [2.159767, 3.082932, 5.429342], [3.657514, 0.002291, 15.116418], [5.870591, 6.131781, 14.926671], [3.024515, 2.834271, 15.910164], [5.705395, -1.558087, 15.559137], [3.364445, 5.67125, 16.427647], [5.618885, 1.184676, 16.429], [3.314038, -2.047918, 17.199328], [5.475681, 4.086342, 16.922495], [3.278055, 0.748135, 17.990912], [5.649404, -3.683522, 17.675958], [3.197882, 3.670026, 18.574212], [5.590962, -0.886515, 18.408167], [3.318261, -4.093837, 19.309304], [5.577239, 2.051146, 19.090773], [5.816505, 3.659928, 0.478288], [8.077932, 9.796147, 0.258383], [5.810136, 6.588775, 1.15905], [8.198248, 2.047891, 0.999005], [5.745419, 9.39152, 1.903313], [8.121759, 4.941631, 1.569486], [5.933194, 1.634853, 2.673063], [8.080157, 7.749056, 2.359088], [5.784472, 4.516925, 3.139357], [8.037849, 0.03016, 3.112394], [5.684582, 7.259064, 4.025592], [8.422166, 2.848227, 3.711151], [5.539379, -0.40898, 4.643943], [7.76502, 5.71413, 4.42041], [4.660849, 2.647031, 14.160408], [7.838255, -2.67855, 14.455789], [4.261882, 5.354076, 13.427585], [6.575129, 0.808001, 13.721703], [4.885588, -2.386663, 12.827278], [6.758132, 3.789101, 13.072089], [4.464481, 0.442544, 12.157112], [6.806814, 6.517485, 12.124664], [4.514342, 3.340154, 11.374277], [6.998838, -1.22337, 11.767015], [4.489927, 6.109999, 10.536895], [6.800029, 1.678714, 11.019484], [4.603605, -1.640491, 10.119449], [6.871084, 4.464935, 10.148255], [4.517744, 1.260728, 9.383272], [6.780167, 7.365506, 9.422945], [4.591352, 4.04586, 8.52274], [6.899221, -0.386063, 9.008665], [4.390411, 6.94676, 7.768057], [6.883817, 2.386206, 8.156224], [4.58417, -0.780793, 7.421387], [6.923423, 5.304006, 7.381241], [4.638775, 1.946138, 6.442365], [6.519936, 8.131804, 6.736174], [4.816406, 4.898449, 5.823674], [7.20191, 0.399935, 6.109871], [3.546987, 8.401188, 5.097925], [6.79649, 3.083494, 5.429643]]}}, {"cell": "Σ13(31-40) tilt boundary with one Hf", "site": "in place of one Ti, 0.0 Å from site 11, 12 neighbours at 2.72–3.18 Å and the next at 3.73", "energy_from_the_grain_eV": 0.009, "k_mesh": [4, 3, 2], "energy_eV": -293707.4300048492, "stress_GPa": [[-3.4861, -0.0742, -0.0907], [-0.0742, -0.6566, 0.0032], [-0.0907, 0.0032, -1.1434]], "total_site_moment_bohr_magnetons": 0.0, "start_made_by": "relaxation in the learned potential PET-MAD", "start_angstrom": {"symbols": ["Ti", "Ti", "Ti", "Ti", "Ti", "Ti", "Ti", "Ti", "Ti", "Ti", "Ti", "Ti", "Ti", "Ti", "Ti", "Ti", "Ti", "Ti", "Ti", "Ti", "Ti", "Ti", "Ti", "Ti", "Ti", "Ti", "Ti", "Ti", "Ti", "Ti", "Ti", "Ti", "Ti", "Ti", "Ti", "Ti", "Ti", "Ti", "Ti", "Ti", "Ti", "Ti", "Ti", "Ti", "Ti", "Ti", "Hf", "Ti", "Ti", "Ti", "Ti", "Ti", "Ti", "Ti", "Ti", "Ti", "Ti", "Ti", "Ti", "Ti", "Ti", "Ti", "Ti", "Ti", "Ti", "Ti", "Ti", "Ti", "Ti", "Ti", "Ti", "Ti", "Ti", "Ti", "Ti", "Ti", "Ti", "Ti", "Ti", "Ti", "Ti", "Ti", "Ti", "Ti", "Ti", "Ti", "Ti", "Ti", "Ti", "Ti", "Ti", "Ti", "Ti", "Ti", "Ti", "Ti", "Ti", "Ti", "Ti", "Ti", "Ti", "Ti", "Ti", "Ti", "Ti", "Ti", "Ti", "Ti", "Ti", "Ti", "Ti", "Ti"], "cell": [[9.2738, 0.0, 0.0], [0.0, 10.582654, 0.0], [2.086605, -4.938572, 19.524311]], "positions": [[8.269584, -0.000427, 15.134965], [10.489621, 6.122294, 14.922247], [7.605897, 2.869258, 15.845861], [10.345615, -1.544199, 15.541895], [7.993701, 5.687915, 16.457191], [10.245976, 1.201672, 16.419839], [7.951801, -2.035039, 17.201795], [10.09507, 4.079284, 16.892961], [7.911555, 0.77614, 17.983934], [10.289679, -3.674413, 17.667134], [7.834037, 3.661748, 18.564668], [10.224281, -0.867772, 18.399518], [7.95314, -4.082478, 19.307475], [10.217023, 2.052814, 19.08685], [1.179741, 3.674601, 0.467035], [3.450221, 9.801818, 0.250782], [1.173559, 6.591831, 1.158816], [3.562171, 2.06192, 0.984902], [1.110996, 9.398067, 1.893156], [3.487277, 4.949199, 1.567984], [1.306635, 1.646899, 2.660843], [3.441104, 7.754147, 2.352874], [1.150559, 4.531105, 3.131918], [3.413148, 0.040083, 3.091598], [1.048501, 7.267919, 4.038601], [3.800793, 2.852717, 3.702567], [0.917146, -0.393554, 4.631329], [3.129102, 5.721245, 4.423555], [9.231907, 2.628945, 14.129666], [3.207585, -2.687683, 14.464686], [8.821911, 5.312526, 13.464056], [1.938367, 0.817338, 13.7326], [9.512899, -2.41687, 12.825786], [2.115519, 3.765718, 13.106942], [9.105087, 0.407913, 12.173034], [2.179874, 6.491485, 12.144833], [9.134796, 3.32313, 11.408881], [2.363647, -1.231199, 11.792179], [9.122418, 6.094412, 10.592336], [2.161887, 1.673073, 11.02706], [9.244268, -1.644321, 10.137015], [2.230187, 4.449755, 10.163604], [9.147081, 1.256079, 9.408168], [2.162318, 7.352483, 9.458518], [9.22469, 4.009972, 8.543625], [2.268673, -0.391669, 9.026814], [9.022966, 6.958821, 7.771936], [2.240952, 2.353533, 8.158993], [9.262991, -0.712706, 7.409979], [2.296326, 5.271453, 7.384823], [9.274963, 1.953446, 6.433681], [1.947639, 8.174427, 6.734105], [9.462197, 4.858134, 5.810626], [2.585659, 0.406332, 6.09074], [8.162355, 8.453487, 5.057332], [2.168509, 3.081637, 5.419096], [3.633525, 0.000906, 15.133174], [5.851536, 6.119672, 14.922651], [2.969301, 2.869551, 15.845038], [5.708772, -1.545694, 15.539279], [3.355903, 5.688874, 16.458207], [5.609426, 1.199739, 16.417174], [3.315789, -2.033575, 17.202743], [5.456758, 4.078077, 16.892747], [3.27419, 0.777183, 17.984424], [5.652905, -3.676233, 17.666587], [3.197367, 3.663715, 18.56847], [5.587307, -0.86775, 18.398263], [3.315987, -4.081189, 19.307789], [5.577981, 2.051587, 19.083103], [5.818088, 3.671633, 0.465534], [8.086875, 9.804305, 0.248897], [5.806774, 6.592299, 1.151403], [8.198994, 2.062629, 0.987831], [5.754102, 9.390137, 1.893543], [8.121017, 4.955289, 1.56941], [5.940944, 1.643803, 2.659686], [8.087388, 7.746551, 2.35453], [5.79277, 4.52064, 3.132694], [8.047475, 0.0501, 3.102987], [5.686009, 7.257165, 4.000506], [8.438311, 2.857092, 3.702824], [5.546977, -0.402532, 4.634422], [7.768142, 5.725995, 4.449526], [4.591966, 2.625064, 14.123182], [7.843001, -2.688768, 14.464239], [4.186356, 5.311793, 13.462918], [6.576152, 0.813535, 13.72892], [4.872007, -2.422232, 12.818132], [6.753042, 3.758782, 13.109768], [4.465952, 0.408004, 12.170607], [6.792052, 6.478258, 12.148019], [4.502694, 3.330131, 11.39886], [6.999222, -1.237001, 11.788107], [4.484027, 6.081614, 10.544219], [6.794034, 1.658288, 11.025115], [4.600936, -1.653995, 10.127014], [6.874878, 4.445041, 10.158662], [4.513329, 1.244521, 9.396395], [6.741395, 7.35101, 9.46598], [4.578788, 4.016653, 8.541237], [6.907309, -0.417402, 9.009377], [4.389965, 6.933171, 7.772063], [6.883257, 2.351986, 8.163059], [4.587155, -0.781365, 7.42022], [6.872909, 5.231867, 7.398218], [4.639578, 1.954799, 6.449158], [6.486895, 8.129371, 6.71251], [4.811519, 4.893878, 5.81438], [7.202385, 0.402537, 6.102149], [3.565978, 8.415241, 5.082336], [6.795515, 3.075292, 5.415554]]}, "relaxed_by_dft_angstrom": {"symbols": ["Ti", "Ti", "Ti", "Ti", "Ti", "Ti", "Ti", "Ti", "Ti", "Ti", "Ti", "Ti", "Ti", "Ti", "Ti", "Ti", "Ti", "Ti", "Ti", "Ti", "Ti", "Ti", "Ti", "Ti", "Ti", "Ti", "Ti", "Ti", "Ti", "Ti", "Ti", "Ti", "Ti", "Ti", "Ti", "Ti", "Ti", "Ti", "Ti", "Ti", "Ti", "Ti", "Ti", "Ti", "Ti", "Ti", "Hf", "Ti", "Ti", "Ti", "Ti", "Ti", "Ti", "Ti", "Ti", "Ti", "Ti", "Ti", "Ti", "Ti", "Ti", "Ti", "Ti", "Ti", "Ti", "Ti", "Ti", "Ti", "Ti", "Ti", "Ti", "Ti", "Ti", "Ti", "Ti", "Ti", "Ti", "Ti", "Ti", "Ti", "Ti", "Ti", "Ti", "Ti", "Ti", "Ti", "Ti", "Ti", "Ti", "Ti", "Ti", "Ti", "Ti", "Ti", "Ti", "Ti", "Ti", "Ti", "Ti", "Ti", "Ti", "Ti", "Ti", "Ti", "Ti", "Ti", "Ti", "Ti", "Ti", "Ti", "Ti", "Ti"], "cell": [[9.2738, 0.0, 0.0], [0.0, 10.582654, 0.0], [2.086605, -4.938572, 19.524311]], "positions": [[8.262657, -0.003698, 15.140993], [10.495204, 6.117983, 14.920498], [7.61138, 2.866621, 15.849419], [10.345947, -1.551805, 15.528741], [7.995598, 5.682779, 16.452352], [10.249717, 1.196142, 16.416728], [7.953546, -2.036349, 17.195363], [10.101487, 4.075586, 16.889115], [7.916079, 0.773331, 17.986338], [10.29043, -3.677755, 17.664544], [7.839539, 3.665771, 18.561185], [10.227987, -0.871485, 18.391881], [7.952734, -4.080616, 19.305176], [10.224581, 2.052601, 19.081653], [1.183467, 3.673624, 0.466221], [3.449601, 9.799799, 0.253096], [1.178399, 6.59171, 1.154507], [3.560542, 2.061512, 0.985658], [1.113218, 9.400023, 1.900781], [3.495141, 4.948678, 1.565038], [1.304487, 1.648311, 2.664829], [3.440956, 7.744289, 2.348164], [1.155531, 4.53378, 3.122669], [3.408057, 0.038409, 3.095606], [1.047468, 7.270361, 4.047516], [3.796933, 2.855348, 3.710707], [0.89923, -0.385873, 4.644401], [3.110627, 5.724245, 4.442257], [9.234275, 2.624747, 14.130719], [3.209945, -2.693338, 14.463059], [8.82455, 5.306959, 13.464333], [1.939993, 0.814874, 13.732057], [9.502352, -2.422357, 12.820793], [2.114918, 3.76431, 13.110194], [9.101682, 0.407918, 12.178278], [2.175525, 6.487243, 12.14502], [9.138399, 3.325954, 11.405851], [2.361729, -1.235882, 11.795171], [9.133143, 6.092095, 10.578486], [2.156632, 1.667672, 11.032344], [9.24744, -1.643444, 10.14276], [2.233973, 4.443948, 10.170616], [9.143174, 1.248733, 9.41058], [2.166084, 7.349257, 9.460456], [9.222229, 4.023085, 8.540847], [2.260565, -0.389947, 9.025979], [9.016053, 6.967148, 7.729994], [2.24019, 2.358688, 8.169461], [9.24718, -0.720639, 7.410762], [2.292667, 5.267995, 7.39676], [9.274593, 1.961914, 6.436899], [1.969329, 8.177638, 6.746596], [9.465622, 4.853036, 5.793445], [2.589334, 0.412676, 6.092839], [8.150719, 8.4485, 5.057427], [2.171374, 3.0873, 5.423413], [3.626268, -0.005162, 15.139233], [5.857954, 6.114968, 14.921051], [2.971932, 2.86637, 15.847694], [5.708237, -1.553966, 15.526567], [3.358224, 5.683909, 16.45438], [5.613199, 1.193831, 16.414643], [3.318231, -2.036234, 17.196904], [5.461883, 4.072538, 16.886851], [3.2785, 0.774672, 17.986325], [5.653856, -3.681291, 17.66435], [3.204257, 3.666179, 18.568143], [5.59065, -0.871488, 18.39187], [3.316192, -4.07944, 19.306111], [5.584079, 2.048531, 19.080158], [5.820569, 3.669715, 0.461516], [8.086432, 9.801996, 0.253087], [5.815564, 6.599516, 1.144042], [8.199939, 2.063, 0.987643], [5.751141, 9.391523, 1.895858], [8.124556, 4.953846, 1.562039], [5.93495, 1.647227, 2.653752], [8.094744, 7.74733, 2.350415], [5.796365, 4.523656, 3.127327], [8.040784, 0.047269, 3.101644], [5.683594, 7.263364, 3.980046], [8.424601, 2.85818, 3.700921], [5.532608, -0.376453, 4.643507], [7.748671, 5.724449, 4.444629], [4.594226, 2.621194, 14.127733], [7.846788, -2.692665, 14.464612], [4.188074, 5.305718, 13.462622], [6.576507, 0.808895, 13.729929], [4.866679, -2.428358, 12.810374], [6.753948, 3.757374, 13.116608], [4.464516, 0.402757, 12.175359], [6.800535, 6.476025, 12.147216], [4.505217, 3.326968, 11.40542], [6.994565, -1.238222, 11.785139], [4.492429, 6.08202, 10.551779], [6.791915, 1.659257, 11.034236], [4.595646, -1.650691, 10.124223], [6.873641, 4.443434, 10.168193], [4.509923, 1.247548, 9.404689], [6.760502, 7.35437, 9.470679], [4.581399, 4.019545, 8.550046], [6.900087, -0.410914, 9.019151], [4.393729, 6.9268, 7.781171], [6.885267, 2.349375, 8.176707], [4.581818, -0.767291, 7.426487], [6.877295, 5.245754, 7.398799], [4.63811, 1.9687, 6.462818], [6.466101, 8.135258, 6.697973], [4.818152, 4.909, 5.80704], [7.204068, 0.408937, 6.103094], [3.562914, 8.430355, 5.06766], [6.792269, 3.085902, 5.426208]]}}, {"cell": "clean (10-11) twin boundary", "k_mesh": [4, 6, 1], "energy_eV": -210366.14538684112, "stress_GPa": [[1.9174, 0.0083, -0.1148], [0.0083, -0.379, 0.297], [-0.1148, 0.297, -0.4918]], "total_site_moment_bohr_magnetons": 0.0, "start_made_by": "relaxation in the learned potential PET-MAD", "start_angstrom": {"symbols": ["Ti", "Ti", "Ti", "Ti", "Ti", "Ti", "Ti", "Ti", "Ti", "Ti", "Ti", "Ti", "Ti", "Ti", "Ti", "Ti", "Ti", "Ti", "Ti", "Ti", "Ti", "Ti", "Ti", "Ti", "Ti", "Ti", "Ti", "Ti", "Ti", "Ti", "Ti", "Ti", "Ti", "Ti", "Ti", "Ti", "Ti", "Ti", "Ti", "Ti", "Ti", "Ti", "Ti", "Ti", "Ti", "Ti", "Ti", "Ti", "Ti", "Ti", "Ti", "Ti", "Ti", "Ti", "Ti", "Ti", "Ti", "Ti", "Ti", "Ti", "Ti", "Ti", "Ti", "Ti", "Ti", "Ti", "Ti", "Ti", "Ti", "Ti", "Ti", "Ti", "Ti", "Ti", "Ti", "Ti", "Ti", "Ti", "Ti", "Ti", "Ti", "Ti", "Ti", "Ti"], "cell": [[8.8053, -0.0, 0.0], [-1.46755, 5.287906, 0.0], [-0.073378, 0.969449, 31.313173]], "positions": [[3.486124, 5.436102, 23.640529], [3.490704, 1.723911, 25.576501], [2.013436, 4.234139, 25.853377], [0.542851, 2.951038, 27.968863], [3.483304, 5.728514, 27.950425], [2.016021, 4.259084, 30.094539], [0.551189, 1.717879, 30.318815], [3.560421, 4.540173, 1.024664], [2.095589, 1.998968, 1.24894], [0.628306, 0.529538, 3.393053], [3.568759, 3.307015, 3.374616], [2.098174, 2.023913, 5.490102], [3.556006, 4.534141, 5.766978], [0.625486, 0.82195, 7.702949], [2.029194, 2.969499, 23.308551], [0.556047, 1.35005, 21.420337], [3.504996, 4.187497, 21.060325], [2.030999, 2.549173, 19.199311], [2.048123, 5.394744, 18.825165], [3.50841, 3.748591, 16.974285], [2.059592, 1.309107, 16.595718], [2.052018, 4.948945, 14.74776], [0.6032, 2.509461, 14.369194], [2.063487, 0.863308, 12.518314], [2.080611, 3.708879, 12.144168], [0.606614, 2.070555, 10.283154], [3.555563, 4.908002, 9.923141], [2.082416, 3.288553, 8.034928], [6.421224, 5.436102, 23.640529], [6.425804, 1.723911, 25.576501], [4.948536, 4.234139, 25.853377], [3.477951, 2.951038, 27.968863], [6.418404, 5.728514, 27.950425], [4.951121, 4.259084, 30.094539], [3.486289, 1.717879, 30.318815], [6.495521, 4.540173, 1.024664], [5.030689, 1.998968, 1.24894], [3.563406, 0.529538, 3.393053], [6.503859, 3.307015, 3.374616], [5.033274, 2.023913, 5.490102], [6.491106, 4.534141, 5.766978], [3.560586, 0.82195, 7.702949], [4.964294, 2.969499, 23.308551], [3.491147, 1.35005, 21.420337], [6.440096, 4.187497, 21.060325], [4.966099, 2.549173, 19.199311], [4.983223, 5.394744, 18.825165], [6.44351, 3.748591, 16.974285], [4.994692, 1.309107, 16.595718], [4.987118, 4.948945, 14.74776], [3.5383, 2.509461, 14.369194], [4.998587, 0.863308, 12.518314], [5.015711, 3.708879, 12.144168], [3.541714, 2.070555, 10.283154], [6.490663, 4.908002, 9.923141], [5.017516, 3.288553, 8.034928], [0.551024, 5.436102, 23.640529], [0.555604, 1.723911, 25.576501], [-0.921664, 4.234139, 25.853377], [6.413051, 2.951038, 27.968863], [0.548204, 5.728514, 27.950425], [-0.919079, 4.259084, 30.094539], [6.421389, 1.717879, 30.318815], [0.625321, 4.540173, 1.024664], [7.965789, 1.998968, 1.24894], [6.498506, 0.529538, 3.393053], [0.633659, 3.307015, 3.374616], [7.968374, 2.023913, 5.490102], [0.620906, 4.534141, 5.766978], [6.495686, 0.82195, 7.702949], [7.899394, 2.969499, 23.308551], [6.426247, 1.35005, 21.420337], [0.569896, 4.187497, 21.060325], [7.901199, 2.549173, 19.199311], [-0.886977, 5.394744, 18.825165], [0.57331, 3.748591, 16.974285], [7.929792, 1.309107, 16.595718], [-0.883082, 4.948945, 14.74776], [6.4734, 2.509461, 14.369194], [7.933687, 0.863308, 12.518314], [-0.854489, 3.708879, 12.144168], [6.476814, 2.070555, 10.283154], [0.620463, 4.908002, 9.923141], [-0.852684, 3.288553, 8.034928]]}, "relaxed_by_dft_angstrom": {"symbols": ["Ti", "Ti", "Ti", "Ti", "Ti", "Ti", "Ti", "Ti", "Ti", "Ti", "Ti", "Ti", "Ti", "Ti", "Ti", "Ti", "Ti", "Ti", "Ti", "Ti", "Ti", "Ti", "Ti", "Ti", "Ti", "Ti", "Ti", "Ti", "Ti", "Ti", "Ti", "Ti", "Ti", "Ti", "Ti", "Ti", "Ti", "Ti", "Ti", "Ti", "Ti", "Ti", "Ti", "Ti", "Ti", "Ti", "Ti", "Ti", "Ti", "Ti", "Ti", "Ti", "Ti", "Ti", "Ti", "Ti", "Ti", "Ti", "Ti", "Ti", "Ti", "Ti", "Ti", "Ti", "Ti", "Ti", "Ti", "Ti", "Ti", "Ti", "Ti", "Ti", "Ti", "Ti", "Ti", "Ti", "Ti", "Ti", "Ti", "Ti", "Ti", "Ti", "Ti", "Ti"], "cell": [[8.8053, 0.0, 0.0], [-1.46755, 5.287906, 0.0], [-0.073378, 0.969449, 31.313173]], "positions": [[3.495286, 5.414456, 23.63594], [3.494652, 1.707471, 25.536297], [2.023453, 4.215751, 25.852533], [0.554068, 2.956346, 27.962268], [3.489871, 5.748814, 27.931642], [2.02027, 4.261156, 30.074581], [0.552258, 1.728696, 30.354635], [3.559352, 4.529356, 0.988843], [2.09134, 1.996896, 1.268897], [0.621739, 0.509238, 3.411836], [3.557542, 3.301706, 3.381211], [2.088157, 2.042301, 5.490946], [3.552058, 4.550581, 5.807181], [0.616324, 0.843596, 7.707539], [2.031868, 2.946477, 23.2965], [0.565775, 1.336462, 21.414758], [3.506016, 4.17412, 21.056302], [2.039961, 2.541914, 19.194436], [2.046486, 5.387071, 18.822816], [3.515363, 3.746804, 16.9704], [2.055124, 1.305577, 16.597514], [2.056486, 4.952475, 14.745965], [0.596247, 2.511248, 14.373079], [2.065124, 0.870981, 12.520663], [2.071649, 3.716138, 12.149042], [0.605594, 2.083932, 10.287177], [3.545835, 4.92159, 9.92872], [2.079742, 3.311575, 8.046978], [6.430386, 5.414456, 23.63594], [6.429752, 1.707471, 25.536297], [4.958553, 4.215751, 25.852533], [3.489168, 2.956346, 27.962268], [6.424971, 5.748814, 27.931642], [4.95537, 4.261156, 30.074581], [3.487358, 1.728696, 30.354635], [6.494452, 4.529356, 0.988843], [5.02644, 1.996896, 1.268897], [3.556839, 0.509238, 3.411836], [6.492642, 3.301706, 3.381211], [5.023257, 2.042301, 5.490946], [6.487158, 4.550581, 5.807181], [3.551424, 0.843596, 7.707539], [4.966968, 2.946477, 23.2965], [3.500875, 1.336462, 21.414758], [6.441116, 4.17412, 21.056302], [4.975061, 2.541914, 19.194436], [4.981586, 5.387071, 18.822816], [6.450463, 3.746804, 16.9704], [4.990224, 1.305577, 16.597514], [4.991586, 4.952475, 14.745965], [3.531347, 2.511248, 14.373079], [5.000224, 0.870981, 12.520663], [5.006749, 3.716138, 12.149042], [3.540694, 2.083932, 10.287177], [6.480935, 4.92159, 9.92872], [5.014842, 3.311575, 8.046978], [0.560186, 5.414456, 23.63594], [0.559552, 1.707471, 25.536297], [-0.911647, 4.215751, 25.852533], [6.424268, 2.956346, 27.962268], [0.554771, 5.748814, 27.931642], [-0.91483, 4.261156, 30.074581], [6.422458, 1.728696, 30.354635], [0.624252, 4.529356, 0.988843], [7.96154, 1.996896, 1.268897], [6.491939, 0.509238, 3.411836], [0.622442, 3.301706, 3.381211], [7.958357, 2.042301, 5.490946], [0.616958, 4.550581, 5.807181], [6.486524, 0.843596, 7.707539], [7.902068, 2.946477, 23.2965], [6.435975, 1.336462, 21.414758], [0.570916, 4.17412, 21.056302], [7.910161, 2.541914, 19.194436], [-0.888614, 5.387071, 18.822816], [0.580263, 3.746804, 16.9704], [7.925324, 1.305577, 16.597514], [-0.878614, 4.952475, 14.745965], [6.466447, 2.511248, 14.373079], [7.935324, 0.870981, 12.520663], [-0.863451, 3.716138, 12.149042], [6.475794, 2.083932, 10.287177], [0.610735, 4.92159, 9.92872], [-0.855358, 3.311575, 8.046978]]}}, {"cell": "(10-11) twin boundary with one Hf", "site": "in place of one Ti, 0.0 Å from site 1, with like sites only 2.94 Å apart, 13 neighbours at 2.83–3.14 Å and the next at 4.05", "energy_from_the_grain_eV": -0.167, "k_mesh": [4, 6, 1], "energy_eV": -223594.83907515203, "stress_GPa": [[1.4037, 0.0097, -0.113], [0.0097, -0.7914, 0.2924], [-0.113, 0.2924, -0.8116]], "total_site_moment_bohr_magnetons": 0.0, "start_made_by": "relaxation in the learned potential PET-MAD", "start_angstrom": {"symbols": ["Ti", "Ti", "Ti", "Ti", "Ti", "Ti", "Ti", "Ti", "Ti", "Ti", "Ti", "Ti", "Ti", "Ti", "Ti", "Ti", "Ti", "Ti", "Ti", "Ti", "Ti", "Ti", "Ti", "Ti", "Ti", "Ti", "Ti", "Ti", "Ti", "Ti", "Ti", "Ti", "Ti", "Ti", "Ti", "Ti", "Ti", "Ti", "Ti", "Ti", "Ti", "Ti", "Ti", "Ti", "Ti", "Ti", "Ti", "Ti", "Ti", "Ti", "Ti", "Ti", "Ti", "Ti", "Ti", "Ti", "Ti", "Ti", "Ti", "Ti", "Hf", "Ti", "Ti", "Ti", "Ti", "Ti", "Ti", "Ti", "Ti", "Ti", "Ti", "Ti", "Ti", "Ti", "Ti", "Ti", "Ti", "Ti", "Ti", "Ti", "Ti", "Ti", "Ti", "Ti"], "cell": [[8.8053, 0.0, 0.0], [-1.46755, 5.287906, 0.0], [-0.073378, 0.969449, 31.313173]], "positions": [[3.499915, 5.412851, 23.614631], [3.522625, 1.71143, 25.508926], [2.052534, 4.190421, 25.829761], [0.509001, 2.942625, 27.964463], [3.535411, 5.776216, 27.933096], [2.04874, 4.238234, 30.110504], [0.527018, 1.745061, 30.406225], [3.563947, 4.532299, 1.025928], [2.098659, 1.993349, 1.308629], [0.627243, 0.507615, 3.441143], [3.560342, 3.300902, 3.408501], [2.090326, 2.042499, 5.509581], [3.554739, 4.548394, 5.830293], [0.61963, 0.844717, 7.723366], [2.039121, 2.943348, 23.272136], [0.571442, 1.331322, 21.404257], [3.51177, 4.170451, 21.03837], [2.042653, 2.538315, 19.18783], [2.048609, 5.384592, 18.812732], [3.515759, 3.744682, 16.964837], [2.056907, 1.304714, 16.592126], [2.056443, 4.950958, 14.746833], [0.598216, 2.511279, 14.372564], [2.066212, 0.869858, 12.527191], [2.073619, 3.717046, 12.153483], [0.606678, 2.083524, 10.299605], [3.547528, 4.923283, 9.939476], [2.082001, 3.310632, 8.06432], [6.428876, 5.41498, 23.603458], [6.437297, 1.709895, 25.53104], [4.961485, 4.220299, 25.829859], [3.521285, 3.012179, 27.971564], [6.386699, 5.756515, 27.936863], [4.95815, 4.269061, 30.111499], [3.51907, 1.734826, 30.393939], [6.497472, 4.530407, 1.033793], [5.032245, 1.997696, 1.291389], [3.565519, 0.507332, 3.43964], [6.48934, 3.303995, 3.415366], [5.024871, 2.041567, 5.515602], [6.489728, 4.548968, 5.835585], [3.553661, 0.843908, 7.723956], [4.974011, 2.944027, 23.281767], [3.505018, 1.331554, 21.40392], [6.440078, 4.174465, 21.031027], [4.975586, 2.538725, 19.180779], [4.981993, 5.386254, 18.806395], [6.452748, 3.743527, 16.966254], [4.990489, 1.305408, 16.5887], [4.993163, 4.949917, 14.747333], [3.532144, 2.511467, 14.371542], [5.001567, 0.86967, 12.528506], [5.008711, 3.717021, 12.153151], [3.541398, 2.083375, 10.299418], [6.483659, 4.922663, 9.938148], [5.015963, 3.310216, 8.067146], [0.565602, 5.401976, 23.63437], [0.534745, 1.723412, 25.487506], [-0.938363, 4.209707, 25.804477], [6.433048, 2.990743, 27.970066], [0.559656, 5.778165, 27.931862], [-0.938775, 4.255505, 30.134714], [6.428493, 1.734438, 30.373732], [0.628329, 4.519552, 1.002634], [7.959308, 1.993732, 1.30507], [6.493772, 0.510276, 3.444936], [0.621998, 3.305766, 3.404978], [7.961978, 2.042124, 5.510781], [0.618841, 4.549791, 5.828229], [6.488127, 0.844692, 7.724197], [7.897808, 2.945316, 23.268004], [6.434878, 1.335782, 21.391855], [0.574343, 4.172735, 21.041684], [7.914039, 2.538084, 19.186367], [-0.88555, 5.386279, 18.811879], [0.582118, 3.744525, 16.966945], [7.927163, 1.305554, 16.591456], [-0.877234, 4.950996, 14.747876], [6.468602, 2.511575, 14.371896], [7.936282, 0.869692, 12.527205], [-0.861612, 3.716609, 12.153876], [6.477865, 2.083305, 10.299808], [0.612708, 4.922369, 9.938639], [-0.85299, 3.310618, 8.064481]]}, "relaxed_by_dft_angstrom": {"symbols": ["Ti", "Ti", "Ti", "Ti", "Ti", "Ti", "Ti", "Ti", "Ti", "Ti", "Ti", "Ti", "Ti", "Ti", "Ti", "Ti", "Ti", "Ti", "Ti", "Ti", "Ti", "Ti", "Ti", "Ti", "Ti", "Ti", "Ti", "Ti", "Ti", "Ti", "Ti", "Ti", "Ti", "Ti", "Ti", "Ti", "Ti", "Ti", "Ti", "Ti", "Ti", "Ti", "Ti", "Ti", "Ti", "Ti", "Ti", "Ti", "Ti", "Ti", "Ti", "Ti", "Ti", "Ti", "Ti", "Ti", "Ti", "Ti", "Ti", "Ti", "Hf", "Ti", "Ti", "Ti", "Ti", "Ti", "Ti", "Ti", "Ti", "Ti", "Ti", "Ti", "Ti", "Ti", "Ti", "Ti", "Ti", "Ti", "Ti", "Ti", "Ti", "Ti", "Ti", "Ti"], "cell": [[8.8053, 0.0, 0.0], [-1.46755, 5.287906, 0.0], [-0.073378, 0.969449, 31.313173]], "positions": [[3.50116, 5.408556, 23.619115], [3.523954, 1.701726, 25.524007], [2.056207, 4.18391, 25.836387], [0.520407, 2.932948, 27.967506], [3.527227, 5.768762, 27.928005], [2.051899, 4.234901, 30.106722], [0.529839, 1.743812, 30.391042], [3.561858, 4.530602, 1.019845], [2.095894, 1.992596, 1.295385], [0.622479, 0.514882, 3.433731], [3.559617, 3.304233, 3.402523], [2.087184, 2.05044, 5.504236], [3.551199, 4.556216, 5.825437], [0.615643, 0.851614, 7.719242], [2.040991, 2.937028, 23.283232], [0.573685, 1.328901, 21.406991], [3.51457, 4.163721, 21.044607], [2.043384, 2.536765, 19.191661], [2.049985, 5.38205, 18.818896], [3.518358, 3.743996, 16.968938], [2.058084, 1.303965, 16.596739], [2.057433, 4.952889, 14.747244], [0.596825, 2.512463, 14.37449], [2.065106, 0.874473, 12.525902], [2.070795, 3.720664, 12.153816], [0.604063, 2.089871, 10.297177], [3.544111, 4.92899, 9.937675], [2.078044, 3.31839, 8.059844], [6.438154, 5.408037, 23.611347], [6.440651, 1.703844, 25.529389], [4.964693, 4.210742, 25.83742], [3.522376, 2.996152, 27.971244], [6.392957, 5.752307, 27.933669], [4.958629, 4.260613, 30.105938], [3.513564, 1.726336, 30.377004], [6.497948, 4.53247, 1.025865], [5.030439, 2.000793, 1.288494], [3.559873, 0.514117, 3.432831], [6.489353, 3.30834, 3.406489], [5.021713, 2.049457, 5.510258], [6.485704, 4.558033, 5.828006], [3.549844, 0.851124, 7.719431], [4.976503, 2.94317, 23.287248], [3.509746, 1.326814, 21.410357], [6.443653, 4.168086, 21.038654], [4.97952, 2.53647, 19.184814], [4.984608, 5.382479, 18.814477], [6.454115, 3.743952, 16.969971], [4.991658, 1.303368, 16.592833], [4.994093, 4.952439, 14.748473], [3.530873, 2.513027, 14.374468], [5.000004, 0.874654, 12.527279], [5.005734, 3.720823, 12.153669], [3.538974, 2.089686, 10.297332], [6.48019, 4.928862, 9.936713], [5.012592, 3.31902, 8.062398], [0.565704, 5.400894, 23.64521], [0.539875, 1.718126, 25.508848], [-0.934421, 4.205661, 25.814508], [6.432795, 2.976385, 27.970221], [0.563635, 5.761147, 27.937354], [-0.938808, 4.256973, 30.126492], [6.428379, 1.72865, 30.371171], [0.627761, 4.519906, 0.993575], [7.955566, 1.998793, 1.298957], [6.48852, 0.51759, 3.438082], [0.623329, 3.310513, 3.396739], [7.958378, 2.051318, 5.503987], [0.615988, 4.556986, 5.822842], [6.484561, 0.8521, 7.719855], [7.903226, 2.940262, 23.275263], [6.43749, 1.329498, 21.401878], [0.577049, 4.169807, 21.053383], [7.918077, 2.536046, 19.192129], [-0.88258, 5.382155, 18.817526], [0.584895, 3.74398, 16.968088], [7.927638, 1.30445, 16.595898], [-0.876657, 4.952741, 14.749002], [6.467367, 2.512737, 14.374819], [7.935312, 0.874446, 12.526236], [-0.864288, 3.720754, 12.154604], [6.474988, 2.089868, 10.29808], [0.609054, 4.928692, 9.937048], [-0.856497, 3.318794, 8.05971]]}}, {"cell": "(10-11) twin boundary with one Hf", "site": "in place of one Ti, 0.0 Å from site 4, with like sites only 2.94 Å apart, 12 neighbours at 2.79–3.13 Å and the next at 4.00", "energy_from_the_grain_eV": -0.055, "k_mesh": [4, 6, 1], "energy_eV": -223594.72671343695, "stress_GPa": [[1.4498, 0.0068, -0.1089], [0.0068, -0.7668, 0.2921], [-0.1089, 0.2921, -0.8628]], "total_site_moment_bohr_magnetons": 0.0, "start_made_by": "relaxation in the learned potential PET-MAD", "start_angstrom": {"symbols": ["Ti", "Ti", "Ti", "Ti", "Ti", "Ti", "Ti", "Ti", "Ti", "Ti", "Ti", "Ti", "Ti", "Ti", "Ti", "Ti", "Ti", "Ti", "Ti", "Ti", "Ti", "Ti", "Ti", "Ti", "Ti", "Ti", "Ti", "Ti", "Ti", "Hf", "Ti", "Ti", "Ti", "Ti", "Ti", "Ti", "Ti", "Ti", "Ti", "Ti", "Ti", "Ti", "Ti", "Ti", "Ti", "Ti", "Ti", "Ti", "Ti", "Ti", "Ti", "Ti", "Ti", "Ti", "Ti", "Ti", "Ti", "Ti", "Ti", "Ti", "Ti", "Ti", "Ti", "Ti", "Ti", "Ti", "Ti", "Ti", "Ti", "Ti", "Ti", "Ti", "Ti", "Ti", "Ti", "Ti", "Ti", "Ti", "Ti", "Ti", "Ti", "Ti", "Ti", "Ti"], "cell": [[8.8053, 0.0, 0.0], [-1.46755, 5.287906, 0.0], [-0.073378, 0.969449, 31.313173]], "positions": [[3.466177, 5.40314, 23.589777], [3.446232, 1.71459, 25.525472], [2.035035, 4.247732, 25.855446], [0.547931, 2.962025, 27.959121], [3.496369, 5.743525, 27.991539], [2.02515, 4.255954, 30.095563], [0.552146, 1.73508, 30.373636], [3.557053, 4.53116, 1.019612], [2.094292, 1.996918, 1.293625], [0.629023, 0.51185, 3.437238], [3.55451, 3.304883, 3.404159], [2.090334, 2.044456, 5.50906], [3.55554, 4.55073, 5.825881], [0.619383, 0.845308, 7.718728], [2.038634, 2.944265, 23.279995], [0.568315, 1.332823, 21.387914], [3.503831, 4.170333, 21.028499], [2.038997, 2.538722, 19.172341], [2.046011, 5.385391, 18.796428], [3.518969, 3.743039, 16.961415], [2.056144, 1.303828, 16.58099], [2.058551, 4.949669, 14.74203], [0.597382, 2.510664, 14.364513], [2.06719, 0.869187, 12.522716], [2.074303, 3.716768, 12.147978], [0.607186, 2.08369, 10.294719], [3.548282, 4.923087, 9.934353], [2.082195, 3.311588, 8.060585], [6.46531, 5.385592, 23.612006], [6.438315, 1.704933, 25.543873], [4.929812, 4.185929, 25.870739], [3.486098, 2.953825, 27.968831], [6.431705, 5.754553, 27.997569], [4.959285, 4.263589, 30.113007], [3.494661, 1.727232, 30.379201], [6.501882, 4.534135, 1.022559], [5.025335, 1.998984, 1.305248], [3.560608, 0.511319, 3.437104], [6.491771, 3.306408, 3.408623], [5.026345, 2.042945, 5.507298], [6.489246, 4.550898, 5.829283], [3.553803, 0.845058, 7.71859], [4.946347, 2.95591, 23.251779], [3.503553, 1.333927, 21.380077], [6.446116, 4.168999, 21.031606], [4.979156, 2.536132, 19.181206], [4.983863, 5.385754, 18.809915], [6.451652, 3.742575, 16.962772], [4.993521, 1.304341, 16.58551], [4.99368, 4.949506, 14.741481], [3.533724, 2.510917, 14.366157], [5.002177, 0.869505, 12.522632], [5.009312, 3.716803, 12.148366], [3.54257, 2.083236, 10.294309], [6.483264, 4.922753, 9.932734], [5.016171, 3.311392, 8.059645], [0.561131, 5.410826, 23.615133], [0.606287, 1.734864, 25.518251], [-0.890518, 4.267281, 25.853398], [6.431284, 2.992448, 28.044571], [0.555613, 5.747266, 27.984336], [-0.914773, 4.267123, 30.112676], [6.423883, 1.734488, 30.408652], [0.628842, 4.533308, 1.012743], [7.969035, 2.001719, 1.305947], [6.496404, 0.510645, 3.433153], [0.624155, 3.306884, 3.401656], [7.959971, 2.043295, 5.506095], [0.618946, 4.551203, 5.824692], [6.488176, 0.845748, 7.719388], [7.926319, 2.94766, 23.2648], [6.438456, 1.321807, 21.414823], [0.575731, 4.172021, 21.036707], [7.913767, 2.535148, 19.183339], [-0.883693, 5.382385, 18.802999], [0.580659, 3.742349, 16.95688], [7.926723, 1.303133, 16.587428], [-0.878514, 4.950108, 14.74113], [6.469345, 2.510261, 14.367938], [7.936374, 0.869586, 12.520823], [-0.861808, 3.716616, 12.148016], [6.477838, 2.083588, 10.293798], [0.612767, 4.923014, 9.933987], [-0.85237, 3.311527, 8.059152]]}, "relaxed_by_dft_angstrom": {"symbols": ["Ti", "Ti", "Ti", "Ti", "Ti", "Ti", "Ti", "Ti", "Ti", "Ti", "Ti", "Ti", "Ti", "Ti", "Ti", "Ti", "Ti", "Ti", "Ti", "Ti", "Ti", "Ti", "Ti", "Ti", "Ti", "Ti", "Ti", "Ti", "Ti", "Hf", "Ti", "Ti", "Ti", "Ti", "Ti", "Ti", "Ti", "Ti", "Ti", "Ti", "Ti", "Ti", "Ti", "Ti", "Ti", "Ti", "Ti", "Ti", "Ti", "Ti", "Ti", "Ti", "Ti", "Ti", "Ti", "Ti", "Ti", "Ti", "Ti", "Ti", "Ti", "Ti", "Ti", "Ti", "Ti", "Ti", "Ti", "Ti", "Ti", "Ti", "Ti", "Ti", "Ti", "Ti", "Ti", "Ti", "Ti", "Ti", "Ti", "Ti", "Ti", "Ti", "Ti", "Ti"], "cell": [[8.8053, 0.0, 0.0], [-1.46755, 5.287906, 0.0], [-0.073378, 0.969449, 31.313173]], "positions": [[3.466728, 5.407749, 23.592588], [3.458032, 1.718254, 25.5171], [2.03883, 4.241918, 25.86427], [0.556224, 2.958769, 27.970712], [3.497295, 5.740424, 28.012302], [2.020298, 4.257919, 30.101782], [0.553328, 1.731172, 30.372964], [3.55973, 4.530494, 1.009521], [2.09108, 2.000847, 1.289717], [0.62236, 0.516318, 3.431672], [3.559526, 3.306902, 3.397623], [2.08866, 2.048813, 5.503301], [3.552443, 4.555129, 5.82102], [0.616478, 0.850169, 7.714991], [2.040488, 2.940775, 23.283388], [0.571436, 1.328917, 21.393196], [3.505892, 4.166636, 21.029633], [2.039528, 2.535517, 19.180489], [2.047547, 5.381291, 18.805232], [3.52148, 3.741208, 16.966387], [2.056567, 1.302086, 16.586976], [2.058537, 4.950177, 14.743933], [0.595931, 2.509965, 14.366881], [2.066437, 0.872078, 12.521859], [2.07226, 3.71832, 12.149178], [0.605121, 2.087625, 10.293438], [3.546204, 4.92702, 9.933363], [2.079726, 3.31723, 8.057038], [6.47242, 5.388072, 23.611956], [6.440191, 1.698886, 25.549253], [4.929, 4.184692, 25.883648], [3.484258, 2.945479, 27.968824], [6.425918, 5.749046, 27.99406], [4.963915, 4.25221, 30.106485], [3.486576, 1.727133, 30.375578], [6.499952, 4.534704, 1.015431], [5.026939, 1.998935, 1.291214], [3.557685, 0.516346, 3.430599], [6.494385, 3.307707, 3.398731], [5.023717, 2.048974, 5.501717], [6.486561, 4.555395, 5.821305], [3.551337, 0.849436, 7.714667], [4.947767, 2.959068, 23.267019], [3.508719, 1.328201, 21.392353], [6.448586, 4.16555, 21.038094], [4.982199, 2.535546, 19.184124], [4.986427, 5.383584, 18.817069], [6.452306, 3.742091, 16.964989], [4.993912, 1.301917, 16.589656], [4.99457, 4.950414, 14.742445], [3.532099, 2.510983, 14.370657], [5.000498, 0.872532, 12.522255], [5.006718, 3.7182, 12.149038], [3.54078, 2.087691, 10.292661], [6.480887, 4.927073, 9.931893], [5.014108, 3.3172, 8.055619], [0.561533, 5.403472, 23.623945], [0.602256, 1.742967, 25.514928], [-0.893405, 4.26199, 25.862718], [6.43645, 2.982617, 28.022223], [0.554895, 5.742668, 27.986913], [-0.913981, 4.262175, 30.110444], [6.428421, 1.717046, 30.382926], [0.626854, 4.534069, 1.009596], [7.963998, 2.001071, 1.290866], [6.492645, 0.516988, 3.425744], [0.624082, 3.307018, 3.397952], [7.95761, 2.049413, 5.502161], [0.617238, 4.554353, 5.822201], [6.48603, 0.849715, 7.715371], [7.932544, 2.941534, 23.275273], [6.437833, 1.322305, 21.416906], [0.580409, 4.174385, 21.04466], [7.917616, 2.534109, 19.188886], [-0.882084, 5.377185, 18.809054], [0.583743, 3.741817, 16.958304], [7.927129, 1.301759, 16.59118], [-0.877215, 4.950422, 14.742852], [6.467916, 2.510609, 14.370299], [7.935223, 0.872436, 12.520125], [-0.86417, 3.71883, 12.14877], [6.475438, 2.087732, 10.292853], [0.610469, 4.927376, 9.932812], [-0.855595, 3.31701, 8.056108]]}}, {"cell": "(10-11) twin boundary with one Hf", "site": "in place of one Ti, 0.0 Å from site 8, with like sites only 2.88 Å apart, 12 neighbours at 2.86–3.01 Å and the next at 4.06", "energy_from_the_grain_eV": -0.026, "k_mesh": [4, 6, 1], "energy_eV": -223594.6977237933, "stress_GPa": [[1.4801, 0.0059, -0.1064], [0.0059, -0.7788, 0.283], [-0.1064, 0.283, -0.8631]], "total_site_moment_bohr_magnetons": 0.0, "start_made_by": "relaxation in the learned potential PET-MAD", "start_angstrom": {"symbols": ["Ti", "Ti", "Ti", "Ti", "Ti", "Ti", "Ti", "Ti", "Ti", "Ti", "Ti", "Ti", "Ti", "Ti", "Ti", "Ti", "Ti", "Ti", "Ti", "Ti", "Ti", "Ti", "Ti", "Ti", "Ti", "Ti", "Ti", "Ti", "Ti", "Ti", "Ti", "Ti", "Ti", "Ti", "Ti", "Ti", "Ti", "Ti", "Ti", "Ti", "Ti", "Ti", "Ti", "Ti", "Ti", "Ti", "Ti", "Ti", "Ti", "Ti", "Ti", "Ti", "Ti", "Ti", "Ti", "Ti", "Ti", "Ti", "Ti", "Ti", "Ti", "Ti", "Ti", "Ti", "Ti", "Ti", "Ti", "Ti", "Ti", "Ti", "Hf", "Ti", "Ti", "Ti", "Ti", "Ti", "Ti", "Ti", "Ti", "Ti", "Ti", "Ti", "Ti", "Ti"], "cell": [[8.8053, 0.0, 0.0], [-1.46755, 5.287906, 0.0], [-0.073378, 0.969449, 31.313173]], "positions": [[3.510911, 5.445507, 23.639999], [3.493449, 1.703264, 25.580052], [2.014067, 4.223914, 25.853126], [0.567843, 2.957303, 27.992336], [3.497017, 5.735792, 27.954715], [2.02898, 4.253631, 30.106989], [0.556181, 1.725544, 30.38706], [3.562597, 4.527179, 1.015054], [2.097601, 1.992452, 1.294635], [0.627682, 0.507313, 3.429316], [3.557882, 3.301318, 3.399849], [2.090336, 2.041324, 5.501224], [3.555064, 4.547986, 5.821104], [0.61883, 0.844486, 7.712035], [2.074987, 2.970461, 23.292087], [0.602269, 1.314159, 21.392187], [3.508831, 4.178752, 21.040823], [2.042114, 2.543875, 19.165471], [2.049368, 5.39035, 18.804427], [3.512129, 3.749835, 16.94708], [2.057756, 1.305959, 16.576548], [2.054388, 4.952235, 14.732088], [0.595892, 2.512982, 14.362807], [2.064188, 0.871277, 12.515724], [2.072111, 3.718442, 12.139858], [0.6054, 2.084389, 10.287936], [3.547831, 4.923831, 9.927699], [2.081729, 3.310629, 8.054924], [6.397369, 5.40582, 23.657778], [6.427306, 1.692298, 25.605781], [4.964166, 4.213087, 25.854588], [3.490978, 2.953969, 27.982981], [6.424761, 5.747955, 27.968636], [4.958248, 4.256607, 30.107556], [3.496666, 1.725633, 30.376747], [6.499382, 4.526156, 1.011677], [5.02846, 1.993175, 1.294195], [3.56273, 0.506539, 3.432155], [6.492684, 3.302406, 3.399017], [5.026377, 2.041034, 5.501808], [6.489652, 4.548355, 5.821035], [3.553966, 0.844359, 7.712504], [4.925225, 2.953784, 23.293799], [3.50191, 1.34417, 21.391627], [6.414885, 4.19271, 21.017771], [4.976357, 2.547238, 19.158679], [4.977187, 5.390401, 18.794917], [6.452727, 3.746177, 16.9568], [4.986668, 1.31006, 16.570743], [4.993696, 4.952419, 14.736801], [3.530969, 2.513778, 14.356257], [5.001327, 0.870751, 12.517228], [5.008714, 3.718616, 12.141681], [3.541572, 2.083744, 10.288739], [6.483474, 4.923061, 9.927288], [5.016441, 3.31007, 8.054677], [0.5881, 5.47356, 23.63278], [0.572245, 1.689326, 25.597956], [-0.89865, 4.225314, 25.931536], [6.413637, 2.953984, 27.999587], [0.56748, 5.745343, 27.971997], [-0.911579, 4.255983, 30.096461], [6.423946, 1.724368, 30.388419], [0.630355, 4.525464, 1.00824], [7.966217, 1.99427, 1.292233], [6.497433, 0.507943, 3.42974], [0.622301, 3.302404, 3.397059], [7.961195, 2.040942, 5.500553], [0.618763, 4.548345, 5.819594], [6.488535, 0.844356, 7.713119], [7.907507, 2.953127, 23.305727], [6.407011, 1.335259, 21.364552], [0.599134, 4.181028, 21.025403], [7.911242, 2.535414, 19.198426], [-0.886938, 5.388431, 18.800244], [0.581304, 3.74634, 16.959464], [7.925679, 1.309625, 16.586737], [-0.879761, 4.953463, 14.738699], [6.469161, 2.513961, 14.361275], [7.935691, 0.871292, 12.515608], [-0.861856, 3.717932, 12.143677], [6.477275, 2.083966, 10.28843], [0.611719, 4.923376, 9.926902], [-0.853993, 3.310474, 8.052926]]}, "relaxed_by_dft_angstrom": {"symbols": ["Ti", "Ti", "Ti", "Ti", "Ti", "Ti", "Ti", "Ti", "Ti", "Ti", "Ti", "Ti", "Ti", "Ti", "Ti", "Ti", "Ti", "Ti", "Ti", "Ti", "Ti", "Ti", "Ti", "Ti", "Ti", "Ti", "Ti", "Ti", "Ti", "Ti", "Ti", "Ti", "Ti", "Ti", "Ti", "Ti", "Ti", "Ti", "Ti", "Ti", "Ti", "Ti", "Ti", "Ti", "Ti", "Ti", "Ti", "Ti", "Ti", "Ti", "Ti", "Ti", "Ti", "Ti", "Ti", "Ti", "Ti", "Ti", "Ti", "Ti", "Ti", "Ti", "Ti", "Ti", "Ti", "Ti", "Ti", "Ti", "Ti", "Ti", "Hf", "Ti", "Ti", "Ti", "Ti", "Ti", "Ti", "Ti", "Ti", "Ti", "Ti", "Ti", "Ti", "Ti"], "cell": [[8.8053, 0.0, 0.0], [-1.46755, 5.287906, 0.0], [-0.073378, 0.969449, 31.313173]], "positions": [[3.514051, 5.42922, 23.649821], [3.498455, 1.70566, 25.560362], [2.012206, 4.215809, 25.859775], [0.570892, 2.952419, 27.989213], [3.491415, 5.734272, 27.953274], [2.027746, 4.25713, 30.107186], [0.553382, 1.730158, 30.379048], [3.560612, 4.530877, 1.010019], [2.096409, 1.994341, 1.290079], [0.621916, 0.51226, 3.426186], [3.560605, 3.303961, 3.395434], [2.088306, 2.046774, 5.498168], [3.552988, 4.552035, 5.819399], [0.616211, 0.847942, 7.711177], [2.067827, 2.972931, 23.279886], [0.603859, 1.308865, 21.392643], [3.514936, 4.171531, 21.044756], [2.046982, 2.538092, 19.172286], [2.055841, 5.39158, 18.813594], [3.513361, 3.747562, 16.95665], [2.059931, 1.302919, 16.583563], [2.057572, 4.953964, 14.734459], [0.594924, 2.514335, 14.367436], [2.063746, 0.874582, 12.518186], [2.069491, 3.719661, 12.142864], [0.60348, 2.087818, 10.288528], [3.545615, 4.92728, 9.928855], [2.078525, 3.31545, 8.052984], [6.393885, 5.397909, 23.667307], [6.423215, 1.693506, 25.596238], [4.961532, 4.206146, 25.85685], [3.495671, 2.952395, 27.980627], [6.418501, 5.7418, 27.958029], [4.959857, 4.262622, 30.102739], [3.493914, 1.724844, 30.370315], [6.498726, 4.530767, 1.010064], [5.02575, 1.998773, 1.288501], [3.558907, 0.512723, 3.429357], [6.495711, 3.303764, 3.395242], [5.024699, 2.045789, 5.499488], [6.486821, 4.552399, 5.818137], [3.550905, 0.848029, 7.710568], [4.935674, 2.940339, 23.285414], [3.502044, 1.330135, 21.404562], [6.417001, 4.191772, 21.031323], [4.981585, 2.53917, 19.172417], [4.980959, 5.386098, 18.797947], [6.45562, 3.747081, 16.958597], [4.988296, 1.307197, 16.580494], [4.995078, 4.95384, 14.742239], [3.530153, 2.514474, 14.363339], [4.999005, 0.874409, 12.518723], [5.005211, 3.720804, 12.145911], [3.53989, 2.087482, 10.28962], [6.480516, 4.926914, 9.928866], [5.014092, 3.315326, 8.053119], [0.587214, 5.462839, 23.631783], [0.574378, 1.678006, 25.584641], [-0.8929, 4.214419, 25.931692], [6.417773, 2.955868, 27.997993], [0.571085, 5.741417, 27.970593], [-0.913207, 4.263279, 30.087806], [6.424317, 1.728294, 30.37967], [0.630693, 4.526324, 1.003566], [7.963444, 2.000156, 1.282464], [6.494648, 0.512856, 3.42541], [0.624684, 3.304201, 3.393527], [7.958976, 2.046166, 5.498846], [0.616749, 4.552284, 5.817838], [6.486667, 0.847731, 7.712276], [7.914484, 2.948649, 23.307049], [6.411059, 1.335065, 21.371319], [0.604198, 4.170298, 21.029851], [7.909527, 2.53454, 19.19519], [-0.885009, 5.38573, 18.80388], [0.586843, 3.745163, 16.966128], [7.927248, 1.309801, 16.591772], [-0.87938, 4.954457, 14.741773], [6.466912, 2.51447, 14.364824], [7.935615, 0.874439, 12.517636], [-0.863723, 3.720939, 12.146695], [6.474601, 2.08764, 10.290946], [0.609212, 4.927457, 9.928588], [-0.856127, 3.315431, 8.052345]]}}, {"cell": "clean Σ7(0001) twist boundary", "k_mesh": [5, 5, 1], "energy_eV": -210364.32520815844, "stress_GPa": [[0.4088, 0.0046, 0.0438], [0.0046, 0.4026, -0.0083], [0.0438, -0.0083, -0.0734]], "total_site_moment_bohr_magnetons": 0.0, "start_made_by": "relaxation in the learned potential PET-MAD", "start_angstrom": {"symbols": ["Ti", "Ti", "Ti", "Ti", "Ti", "Ti", "Ti", "Ti", "Ti", "Ti", "Ti", "Ti", "Ti", "Ti", "Ti", "Ti", "Ti", "Ti", "Ti", "Ti", "Ti", "Ti", "Ti", "Ti", "Ti", "Ti", "Ti", "Ti", "Ti", "Ti", "Ti", "Ti", "Ti", "Ti", "Ti", "Ti", "Ti", "Ti", "Ti", "Ti", "Ti", "Ti", "Ti", "Ti", "Ti", "Ti", "Ti", "Ti", "Ti", "Ti", "Ti", "Ti", "Ti", "Ti", "Ti", "Ti", "Ti", "Ti", "Ti", "Ti", "Ti", "Ti", "Ti", "Ti", "Ti", "Ti", "Ti", "Ti", "Ti", "Ti", "Ti", "Ti", "Ti", "Ti", "Ti", "Ti", "Ti", "Ti", "Ti", "Ti", "Ti", "Ti", "Ti", "Ti"], "cell": [[7.33775, 2.541871, 0.0], [1.46755, 7.625613, 0.0], [-0.807153, 4.109358, 27.962689]], "positions": [[0.026623, 4.550749, 22.176398], [5.825414, 6.242931, 24.492771], [1.443164, 7.153359, 22.154396], [-0.039264, 6.23098, 24.472934], [2.839313, 9.519885, 22.172895], [1.373653, 8.772107, 24.494245], [2.772875, 4.527202, 22.146873], [2.87773, 11.276286, 24.491378], [4.385766, 6.988224, 22.151148], [2.867953, 6.221687, 24.470263], [5.801226, 9.612466, 22.259482], [4.328165, 8.735731, 24.47146], [7.204472, 12.22364, 22.175711], [5.783534, 11.327519, 24.471704], [-0.05712, 4.52746, 26.816563], [8.087363, 9.731562, 1.180415], [1.414667, 7.071048, 26.822029], [0.752149, 2.10999, 1.174958], [2.874695, 9.606024, 26.821847], [2.220345, 4.650887, 1.187647], [4.339095, 12.153985, 26.8162], [3.68633, 7.198532, 1.180938], [4.343913, 7.060491, 26.81604], [3.691148, 2.105037, 1.180778], [5.809898, 9.608135, 26.809331], [5.155548, 4.652999, 1.175131], [7.278094, 12.149033, 26.82202], [6.615577, 7.187975, 1.174949], [2.20483, 8.016091, 3.504207], [8.003621, 9.708273, 5.82058], [2.246709, 2.931503, 3.525274], [0.825771, 2.035382, 5.821267], [3.702078, 5.523291, 3.525518], [2.229017, 4.646557, 5.737496], [5.16229, 8.037336, 3.526715], [3.644477, 7.270799, 5.84583], [5.152513, 2.982736, 3.5056], [5.257368, 9.73182, 5.850105], [6.65659, 5.486916, 3.502733], [5.19093, 4.739137, 5.824083], [8.069507, 8.028043, 3.524044], [6.587079, 7.105664, 5.842582], [1.187914, 5.883676, 19.805427], [6.852117, 8.249996, 17.506863], [4.00826, 4.930708, 19.802612], [2.271343, 4.645324, 17.484077], [0.864103, 8.848567, 19.831449], [6.462654, 11.196822, 17.506618], [3.422934, 7.851151, 19.801925], [1.804136, 7.528878, 17.486944], [6.150036, 6.64869, 19.827175], [4.536603, 6.490963, 17.485551], [3.073543, 10.793614, 19.823926], [-0.062819, 2.831692, 17.508059], [5.809677, 9.610839, 19.71884], [4.107738, 9.386911, 17.505388], [1.18703, 5.976793, 15.156475], [6.843214, 8.282229, 12.840503], [3.912207, 4.888755, 15.156302], [2.230226, 4.648986, 12.827987], [8.110665, 11.428146, 15.162122], [6.428339, 11.178031, 12.840684], [3.492051, 7.798444, 15.161759], [1.814521, 7.558761, 12.834696], [6.215722, 6.700261, 15.162282], [4.538192, 6.460579, 12.835219], [1.601905, 3.080992, 15.156294], [-0.080422, 2.830876, 12.834856], [5.800017, 9.610037, 15.168991], [4.118037, 9.370268, 12.840676], [1.178126, 6.009026, 10.490115], [6.842329, 8.375347, 8.191551], [3.922505, 4.872112, 10.49159], [2.220566, 4.648183, 8.278138], [8.093062, 11.42733, 10.488919], [4.9567, 3.465408, 8.173052], [3.493641, 7.768059, 10.511427], [1.880207, 7.610332, 8.169803], [6.226108, 6.730145, 10.510034], [4.607309, 6.407872, 8.195053], [1.567589, 3.0622, 10.49036], [7.16614, 5.410455, 8.165529], [5.7589, 9.613698, 10.512901], [4.021983, 9.328314, 8.194366]]}, "relaxed_by_dft_angstrom": {"symbols": ["Ti", "Ti", "Ti", "Ti", "Ti", "Ti", "Ti", "Ti", "Ti", "Ti", "Ti", "Ti", "Ti", "Ti", "Ti", "Ti", "Ti", "Ti", "Ti", "Ti", "Ti", "Ti", "Ti", "Ti", "Ti", "Ti", "Ti", "Ti", "Ti", "Ti", "Ti", "Ti", "Ti", "Ti", "Ti", "Ti", "Ti", "Ti", "Ti", "Ti", "Ti", "Ti", "Ti", "Ti", "Ti", "Ti", "Ti", "Ti", "Ti", "Ti", "Ti", "Ti", "Ti", "Ti", "Ti", "Ti", "Ti", "Ti", "Ti", "Ti", "Ti", "Ti", "Ti", "Ti", "Ti", "Ti", "Ti", "Ti", "Ti", "Ti", "Ti", "Ti", "Ti", "Ti", "Ti", "Ti", "Ti", "Ti", "Ti", "Ti", "Ti", "Ti", "Ti", "Ti"], "cell": [[7.33775, 2.541871, 0.0], [1.46755, 7.625613, 0.0], [-0.807153, 4.109358, 27.962689]], "positions": [[0.007538, 4.531087, 22.194856], [5.830472, 6.239214, 24.503041], [1.451933, 7.139139, 22.212168], [-0.025719, 6.205534, 24.46635], [2.840224, 9.545436, 22.193443], [1.378052, 8.770845, 24.504069], [2.784829, 4.533236, 22.210653], [2.882158, 11.272352, 24.502992], [4.376082, 6.989799, 22.211891], [2.869798, 6.218972, 24.490351], [5.806058, 9.609981, 22.290383], [4.308313, 8.737464, 24.465899], [7.233891, 12.211301, 22.194242], [5.804477, 11.345759, 24.466899], [-0.050602, 4.526741, 26.825124], [8.080845, 9.732282, 1.171854], [1.408092, 7.073894, 26.839852], [0.749481, 2.105907, 1.159146], [2.868053, 9.599207, 26.83786], [2.221505, 4.652288, 1.194995], [4.342495, 12.149384, 26.834923], [3.684075, 7.195319, 1.170644], [4.346168, 7.063703, 26.826334], [3.687748, 2.109639, 1.162055], [5.808738, 9.606734, 26.801983], [5.16219, 4.659815, 1.159118], [7.280762, 12.153115, 26.837832], [6.622151, 7.185128, 1.157126], [2.199771, 8.019809, 3.493937], [8.022705, 9.727936, 5.802122], [2.225766, 2.913264, 3.530079], [0.796352, 2.047722, 5.802736], [3.72193, 5.521559, 3.531079], [2.224185, 4.649041, 5.706595], [5.160445, 8.040051, 3.506627], [3.654161, 7.269223, 5.785087], [5.148085, 2.986671, 3.493986], [5.245414, 9.725786, 5.786325], [6.652191, 5.488178, 3.492909], [5.190019, 4.713587, 5.803535], [8.055962, 8.053489, 3.530628], [6.578311, 7.119883, 5.78481], [1.196551, 5.907739, 19.784879], [6.871194, 8.244237, 17.512423], [3.976363, 4.930169, 19.78408], [2.26679, 4.645786, 17.474254], [0.855242, 8.858607, 19.767669], [6.449977, 11.221532, 17.511423], [3.433357, 7.825809, 19.783466], [1.798564, 7.526868, 17.47533], [6.159613, 6.646559, 19.766432], [4.530526, 6.489388, 17.475281], [3.060123, 10.783664, 19.766154], [-0.06554, 2.829856, 17.487971], [5.804268, 9.610326, 19.68794], [4.085717, 9.368309, 17.511972], [1.190667, 5.967999, 15.140462], [6.839576, 8.291023, 12.856516], [3.911244, 4.893536, 15.140491], [2.229669, 4.650717, 12.820639], [8.1058, 11.425136, 15.143399], [6.421177, 11.177827, 12.858508], [3.485732, 7.800195, 15.153199], [1.815423, 7.554941, 12.844989], [6.21482, 6.704081, 15.151989], [4.544511, 6.458828, 12.843779], [1.609066, 3.081195, 15.13847], [-0.075557, 2.833887, 12.853579], [5.800575, 9.608305, 15.176339], [4.118999, 9.365486, 12.856487], [1.159049, 6.014785, 10.484555], [6.833692, 8.351283, 8.212099], [3.944527, 4.890713, 10.485006], [2.225975, 4.648697, 8.309038], [8.095783, 11.429166, 10.509007], [4.970121, 3.475358, 8.230824], [3.499718, 7.769634, 10.521697], [1.87063, 7.612464, 8.230546], [6.23168, 6.732154, 10.521648], [4.596886, 6.433213, 8.213512], [1.580266, 3.03749, 10.485555], [7.175001, 5.400415, 8.229309], [5.763454, 9.613237, 10.522724], [4.05388, 9.328853, 8.212898]]}}, {"cell": "Σ7(0001) twist boundary with one Hf", "site": "in place of one Ti, 0.0 Å from site 1, with like sites only 2.60 Å apart, 10 neighbours at 2.69–3.02 Å and the next at 3.87", "energy_from_the_grain_eV": -0.1, "k_mesh": [5, 5, 1], "energy_eV": -223592.95358420594, "stress_GPa": [[-0.0167, 0.0068, 0.0416], [0.0068, -0.0208, -0.006], [0.0416, -0.006, -0.3866]], "total_site_moment_bohr_magnetons": 0.0, "start_made_by": "relaxation in the learned potential PET-MAD", "start_angstrom": {"symbols": ["Ti", "Ti", "Ti", "Ti", "Ti", "Ti", "Ti", "Ti", "Ti", "Ti", "Ti", "Ti", "Ti", "Ti", "Ti", "Ti", "Ti", "Ti", "Ti", "Ti", "Ti", "Ti", "Ti", "Ti", "Ti", "Ti", "Ti", "Ti", "Ti", "Ti", "Ti", "Ti", "Ti", "Ti", "Ti", "Ti", "Ti", "Ti", "Ti", "Ti", "Ti", "Ti", "Ti", "Ti", "Ti", "Ti", "Ti", "Ti", "Ti", "Ti", "Ti", "Ti", "Ti", "Ti", "Ti", "Ti", "Ti", "Ti", "Ti", "Ti", "Ti", "Ti", "Ti", "Ti", "Ti", "Ti", "Ti", "Ti", "Ti", "Ti", "Ti", "Ti", "Ti", "Hf", "Ti", "Ti", "Ti", "Ti", "Ti", "Ti", "Ti", "Ti", "Ti", "Ti"], "cell": [[7.33775, 2.541871, 0.0], [1.46755, 7.625613, 0.0], [-0.807153, 4.109358, 27.962689]], "positions": [[0.004529, 4.535637, 22.200949], [5.826348, 6.244365, 24.50279], [1.449061, 7.139705, 22.220236], [-0.030226, 6.21186, 24.467345], [2.836921, 9.54598, 22.194621], [1.374042, 8.777025, 24.505791], [2.782516, 4.534904, 22.21267], [2.878989, 11.277224, 24.502773], [4.376249, 6.987151, 22.212758], [2.865921, 6.223321, 24.491665], [5.803501, 9.613644, 22.293412], [4.303405, 8.741378, 24.465487], [7.232951, 12.212993, 22.19832], [5.799505, 11.351347, 24.467945], [-0.053666, 4.53013, 26.820131], [8.077794, 9.741113, 1.164237], [1.407542, 7.077339, 26.835083], [0.745395, 2.109375, 1.150902], [2.866194, 9.605617, 26.831729], [2.218914, 4.659209, 1.179967], [4.340028, 12.154011, 26.83098], [3.678991, 7.208973, 1.164056], [4.343168, 7.069283, 26.820755], [3.69413, 2.115078, 1.155825], [5.806944, 9.610848, 26.796908], [5.163086, 4.664977, 1.151089], [7.276371, 12.156521, 26.832474], [6.615366, 7.185163, 1.151406], [2.194903, 8.014874, 3.493764], [8.02017, 9.727921, 5.809353], [2.223108, 2.897198, 3.499076], [0.803668, 2.049923, 5.804007], [3.738677, 5.532813, 3.498969], [2.222344, 4.652188, 5.591185], [5.158759, 8.042629, 3.506068], [3.655211, 7.256943, 5.788816], [5.144087, 2.997192, 3.492649], [5.232692, 9.733999, 5.783468], [6.659497, 5.493119, 3.492423], [5.187188, 4.720618, 5.805669], [8.036882, 8.069235, 3.50095], [6.586301, 7.128339, 5.791263], [1.206494, 5.907142, 19.796453], [6.876742, 8.241944, 17.528704], [3.984027, 4.928011, 19.794109], [2.271218, 4.644603, 17.48787], [0.863033, 8.858314, 19.780331], [6.453988, 11.219952, 17.525125], [3.439801, 7.826528, 19.790446], [1.802668, 7.526163, 17.490686], [6.168786, 6.642291, 19.777909], [4.534935, 6.488152, 17.490986], [3.072227, 10.779043, 19.771939], [-0.061369, 2.827119, 17.502888], [5.814184, 9.606183, 19.698289], [4.09092, 9.366794, 17.525818], [1.196887, 5.967633, 15.15934], [6.842849, 8.295374, 12.880588], [3.9164, 4.89321, 15.159529], [2.235013, 4.648013, 12.841578], [8.112261, 11.425458, 15.162454], [6.425015, 11.167511, 12.88169], [3.492573, 7.798656, 15.173369], [1.828008, 7.556004, 12.870454], [6.221269, 6.705365, 15.172887], [4.55545, 6.455442, 12.867429], [1.614935, 3.082115, 15.156935], [-0.076152, 2.836117, 12.877375], [5.805464, 9.607628, 15.196274], [4.119557, 9.359387, 12.879495], [1.145368, 6.040071, 10.529816], [6.81654, 8.365678, 8.232905], [3.988611, 4.896113, 10.528339], [2.235593, 4.644768, 8.290792], [8.100622, 11.425902, 10.540388], [5.012957, 3.448889, 8.231188], [3.51003, 7.740723, 10.541352], [1.877393, 7.643276, 8.244478], [6.262701, 6.74589, 10.540952], [4.635318, 6.442332, 8.225312], [1.57302, 3.000388, 10.528516], [7.14785, 5.375401, 8.236194], [5.743524, 9.623976, 10.540234], [4.058726, 9.28988, 8.223575]]}, "relaxed_by_dft_angstrom": {"symbols": ["Ti", "Ti", "Ti", "Ti", "Ti", "Ti", "Ti", "Ti", "Ti", "Ti", "Ti", "Ti", "Ti", "Ti", "Ti", "Ti", "Ti", "Ti", "Ti", "Ti", "Ti", "Ti", "Ti", "Ti", "Ti", "Ti", "Ti", "Ti", "Ti", "Ti", "Ti", "Ti", "Ti", "Ti", "Ti", "Ti", "Ti", "Ti", "Ti", "Ti", "Ti", "Ti", "Ti", "Ti", "Ti", "Ti", "Ti", "Ti", "Ti", "Ti", "Ti", "Ti", "Ti", "Ti", "Ti", "Ti", "Ti", "Ti", "Ti", "Ti", "Ti", "Ti", "Ti", "Ti", "Ti", "Ti", "Ti", "Ti", "Ti", "Ti", "Ti", "Ti", "Ti", "Hf", "Ti", "Ti", "Ti", "Ti", "Ti", "Ti", "Ti", "Ti", "Ti", "Ti"], "cell": [[7.33775, 2.541871, 0.0], [1.46755, 7.625613, 0.0], [-0.807153, 4.109358, 27.962689]], "positions": [[0.005853, 4.535203, 22.197676], [5.828957, 6.242402, 24.504422], [1.453441, 7.140954, 22.219091], [-0.027259, 6.209466, 24.47013], [2.840835, 9.549485, 22.195446], [1.376059, 8.774025, 24.50465], [2.782187, 4.538739, 22.216612], [2.881276, 11.27483, 24.503736], [4.37213, 6.989625, 22.220429], [2.867493, 6.221509, 24.488057], [5.804427, 9.612143, 22.294701], [4.30647, 8.74079, 24.469566], [7.232382, 12.211212, 22.196287], [5.802963, 11.348861, 24.47056], [-0.052896, 4.530056, 26.821469], [8.07692, 9.739005, 1.166003], [1.407279, 7.07897, 26.840727], [0.746428, 2.10545, 1.154489], [2.864736, 9.603782, 26.837527], [2.219421, 4.654669, 1.18777], [4.340451, 12.152135, 26.834305], [3.67848, 7.206661, 1.165847], [4.345378, 7.068066, 26.823349], [3.694853, 2.111607, 1.157528], [5.807303, 9.610563, 26.798851], [5.163674, 4.662767, 1.153302], [7.278632, 12.156003, 26.8369], [6.614839, 7.181536, 1.151945], [2.191664, 8.011411, 3.496166], [8.018571, 9.730591, 5.806827], [2.223779, 2.889004, 3.506823], [0.799342, 2.047629, 5.807167], [3.744908, 5.538566, 3.505973], [2.222653, 4.653332, 5.615539], [5.159797, 8.042974, 3.508393], [3.658873, 7.275199, 5.785649], [5.139545, 3.002336, 3.494862], [5.24528, 9.724268, 5.787812], [6.665195, 5.493369, 3.49492], [5.188717, 4.721157, 5.805402], [8.030825, 8.072642, 3.506029], [6.572862, 7.126536, 5.784136], [1.199307, 5.909515, 19.798042], [6.877136, 8.242503, 17.524012], [3.979272, 4.926173, 19.795429], [2.273219, 4.645379, 17.487497], [0.860365, 8.860552, 19.776579], [6.456649, 11.220457, 17.522187], [3.439624, 7.827158, 19.795012], [1.802568, 7.525409, 17.490038], [6.163284, 6.64222, 19.775336], [4.536647, 6.487781, 17.490273], [3.05845, 10.78569, 19.774285], [-0.059291, 2.827397, 17.504407], [5.808098, 9.609987, 19.698862], [4.0923, 9.369273, 17.523559], [1.201659, 5.963709, 15.155504], [6.843522, 8.294171, 12.87723], [3.915558, 4.888194, 15.155241], [2.23746, 4.64836, 12.826986], [8.113729, 11.421135, 15.158681], [6.429361, 11.165396, 12.878352], [3.493156, 7.797046, 15.174124], [1.832739, 7.55813, 12.86464], [6.221147, 6.701786, 15.171815], [4.560972, 6.456977, 12.866261], [1.617214, 3.082716, 15.152253], [-0.077082, 2.836754, 12.872992], [5.808303, 9.604171, 15.196076], [4.123226, 9.356524, 12.878515], [1.129782, 6.053766, 10.526638], [6.812993, 8.38024, 8.213971], [4.004317, 4.898788, 10.527234], [2.231146, 4.645333, 8.303239], [8.102161, 11.426723, 10.52768], [5.001056, 3.45684, 8.236632], [3.510046, 7.73969, 10.539022], [1.878082, 7.642329, 8.235382], [6.260062, 6.745676, 10.53712], [4.63859, 6.439937, 8.217055], [1.568842, 2.983413, 10.527819], [7.151856, 5.385968, 8.237182], [5.745306, 9.622864, 10.538686], [4.045339, 9.288943, 8.216033]]}}, {"cell": "Σ7(0001) twist boundary with one Hf", "site": "in place of one Ti, 0.1 Å from site 3, with like sites only 2.95 Å apart, 12 neighbours at 2.79–3.19 Å and the next at 3.90", "energy_from_the_grain_eV": -0.053, "k_mesh": [5, 5, 1], "energy_eV": -223592.90411593503, "stress_GPa": [[0.0186, -0.0103, 0.0488], [-0.0103, -0.0138, -0.1239], [0.0488, -0.1239, -0.4879]], "total_site_moment_bohr_magnetons": 0.0, "start_made_by": "relaxation in the learned potential PET-MAD", "start_angstrom": {"symbols": ["Ti", "Ti", "Ti", "Ti", "Ti", "Ti", "Ti", "Ti", "Ti", "Ti", "Ti", "Ti", "Ti", "Ti", "Ti", "Ti", "Ti", "Ti", "Ti", "Ti", "Ti", "Ti", "Ti", "Ti", "Ti", "Ti", "Ti", "Ti", "Ti", "Ti", "Ti", "Ti", "Ti", "Ti", "Ti", "Ti", "Ti", "Ti", "Ti", "Ti", "Ti", "Ti", "Ti", "Ti", "Ti", "Ti", "Ti", "Ti", "Hf", "Ti", "Ti", "Ti", "Ti", "Ti", "Ti", "Ti", "Ti", "Ti", "Ti", "Ti", "Ti", "Ti", "Ti", "Ti", "Ti", "Ti", "Ti", "Ti", "Ti", "Ti", "Ti", "Ti", "Ti", "Ti", "Ti", "Ti", "Ti", "Ti", "Ti", "Ti", "Ti", "Ti", "Ti", "Ti"], "cell": [[7.33775, 2.541871, 0.0], [1.46755, 7.625613, 0.0], [-0.807153, 4.109358, 27.962689]], "positions": [[0.006561, 4.607759, 22.23077], [5.851792, 6.267822, 24.54876], [1.433722, 7.181395, 22.21481], [-0.051113, 6.268893, 24.484074], [2.839989, 9.612307, 22.261886], [1.375955, 8.815479, 24.52222], [2.773281, 4.630064, 22.182345], [2.894972, 11.334593, 24.520942], [4.404766, 7.057014, 22.382296], [2.848107, 6.265983, 24.52383], [5.788491, 9.694317, 22.290729], [4.319113, 8.808918, 24.513595], [7.257742, 12.263493, 22.17526], [5.805355, 11.425179, 24.466944], [-0.046615, 4.578455, 26.845743], [8.084225, 9.765596, 1.190391], [1.409259, 7.114132, 26.861095], [0.747117, 2.140259, 1.176424], [2.858109, 9.642908, 26.862443], [2.222365, 4.684193, 1.213401], [4.350192, 12.187655, 26.849903], [3.684697, 7.230235, 1.187394], [4.348301, 7.104855, 26.859945], [3.688664, 2.141796, 1.179402], [5.810193, 9.659105, 26.821783], [5.161637, 4.694131, 1.176446], [7.282249, 12.189168, 26.856302], [6.622435, 7.219973, 1.17555], [2.202017, 8.039685, 3.506368], [8.02458, 9.740111, 5.811543], [2.227454, 2.933474, 3.541288], [0.801864, 2.058823, 5.807422], [3.723317, 5.542017, 3.542354], [2.225602, 4.661501, 5.713751], [5.161576, 8.059451, 3.518892], [3.657278, 7.276927, 5.796302], [5.150192, 3.007127, 3.505785], [5.244814, 9.736583, 5.790186], [6.653775, 5.508613, 3.505137], [5.192076, 4.720106, 5.810738], [8.055, 8.073902, 3.54348], [6.576781, 7.127201, 5.79425], [1.167541, 5.842868, 19.804329], [6.85527, 8.185459, 17.505744], [3.998956, 4.815916, 19.738714], [2.263462, 4.616267, 17.464006], [0.785906, 8.809967, 19.724155], [6.447003, 11.155016, 17.470128], [3.45168, 7.737551, 19.81934], [1.780742, 7.472972, 17.43907], [6.198078, 6.55545, 19.804853], [4.560576, 6.410797, 17.452698], [3.056405, 10.747947, 19.770053], [-0.047949, 2.779321, 17.487683], [5.828486, 9.566621, 19.673022], [4.093689, 9.346895, 17.481943], [1.185825, 5.931358, 15.130768], [6.84262, 8.260044, 12.846448], [3.907212, 4.855556, 15.118142], [2.232005, 4.620594, 12.810037], [8.115381, 11.39219, 15.121804], [6.425368, 11.147568, 12.848839], [3.490802, 7.757494, 15.144871], [1.820763, 7.523581, 12.837275], [6.221448, 6.659685, 15.142262], [4.549405, 6.429168, 12.835365], [1.617545, 3.044146, 15.126914], [-0.07048, 2.804308, 12.843745], [5.805694, 9.560302, 15.157802], [4.120597, 9.335104, 12.847119], [1.164887, 5.993845, 10.482195], [6.843553, 8.341058, 8.216329], [3.950201, 4.871846, 10.480618], [2.234715, 4.633881, 8.308036], [8.100887, 11.408365, 10.504646], [4.979067, 3.462003, 8.227851], [3.505878, 7.750255, 10.51916], [1.877931, 7.597106, 8.239016], [6.237223, 6.71268, 10.517385], [4.603076, 6.422314, 8.212817], [1.584674, 3.016858, 10.479917], [7.178836, 5.38938, 8.22928], [5.76788, 9.594686, 10.51735], [4.062159, 9.314981, 8.211046]]}, "relaxed_by_dft_angstrom": {"symbols": ["Ti", "Ti", "Ti", "Ti", "Ti", "Ti", "Ti", "Ti", "Ti", "Ti", "Ti", "Ti", "Ti", "Ti", "Ti", "Ti", "Ti", "Ti", "Ti", "Ti", "Ti", "Ti", "Ti", "Ti", "Ti", "Ti", "Ti", "Ti", "Ti", "Ti", "Ti", "Ti", "Ti", "Ti", "Ti", "Ti", "Ti", "Ti", "Ti", "Ti", "Ti", "Ti", "Ti", "Ti", "Ti", "Ti", "Ti", "Ti", "Hf", "Ti", "Ti", "Ti", "Ti", "Ti", "Ti", "Ti", "Ti", "Ti", "Ti", "Ti", "Ti", "Ti", "Ti", "Ti", "Ti", "Ti", "Ti", "Ti", "Ti", "Ti", "Ti", "Ti", "Ti", "Ti", "Ti", "Ti", "Ti", "Ti", "Ti", "Ti", "Ti", "Ti", "Ti", "Ti"], "cell": [[7.33775, 2.541871, 0.0], [1.46755, 7.625613, 0.0], [-0.807153, 4.109358, 27.962689]], "positions": [[-0.000857, 4.598364, 22.226817], [5.859168, 6.253489, 24.541908], [1.427832, 7.176624, 22.225151], [-0.053129, 6.257261, 24.490895], [2.834488, 9.60279, 22.240788], [1.37844, 8.804799, 24.517653], [2.782901, 4.605433, 22.202637], [2.896735, 11.330506, 24.517419], [4.385238, 7.053256, 22.364423], [2.833771, 6.251124, 24.523773], [5.786247, 9.683507, 22.299797], [4.320194, 8.808198, 24.513329], [7.246981, 12.258134, 22.166825], [5.810122, 11.410304, 24.474619], [-0.043932, 4.570952, 26.844825], [8.084349, 9.765601, 1.187533], [1.406764, 7.110846, 26.861762], [0.749842, 2.136622, 1.177802], [2.858101, 9.639289, 26.857357], [2.222658, 4.683236, 1.212287], [4.351044, 12.180975, 26.851206], [3.686152, 7.226918, 1.184592], [4.351217, 7.097475, 26.853277], [3.691533, 2.140829, 1.17752], [5.809878, 9.654762, 26.82645], [5.160395, 4.689899, 1.174559], [7.284633, 12.18206, 26.855841], [6.624253, 7.218381, 1.176504], [2.202984, 8.043058, 3.509036], [8.024525, 9.751703, 5.816512], [2.22821, 2.941578, 3.538963], [0.803496, 2.071587, 5.806841], [3.723956, 5.547553, 3.539703], [2.225659, 4.675211, 5.714619], [5.159345, 8.063739, 3.520517], [3.658656, 7.293064, 5.800347], [5.151408, 3.012171, 3.505141], [5.244247, 9.74795, 5.787305], [6.653903, 5.513125, 3.503691], [5.190269, 4.732796, 5.813341], [8.056363, 8.080887, 3.541907], [6.576395, 7.138806, 5.78783], [1.161437, 5.855386, 19.797429], [6.850746, 8.196736, 17.505286], [3.995317, 4.828654, 19.74137], [2.255349, 4.62142, 17.464935], [0.802089, 8.824286, 19.73067], [6.450008, 11.154699, 17.465935], [3.460641, 7.75313, 19.829983], [1.780444, 7.480034, 17.445385], [6.197796, 6.574947, 19.791621], [4.569097, 6.411568, 17.457323], [3.064693, 10.755237, 19.764322], [-0.051994, 2.78992, 17.485012], [5.832917, 9.584365, 19.687987], [4.108531, 9.363214, 17.490094], [1.183866, 5.935125, 15.130912], [6.844402, 8.259179, 12.842317], [3.906119, 4.855222, 15.123684], [2.232197, 4.618743, 12.812672], [8.115003, 11.395692, 15.126596], [6.426103, 11.147649, 12.846497], [3.492711, 7.759785, 15.153335], [1.82375, 7.523668, 12.838193], [6.225664, 6.663754, 15.140919], [4.548735, 6.429724, 12.838579], [1.617385, 3.047424, 15.128293], [-0.070224, 2.80464, 12.841158], [5.807925, 9.561218, 15.15498], [4.120442, 9.332776, 12.847595], [1.166684, 5.988901, 10.483151], [6.842884, 8.332962, 8.214823], [3.948625, 4.864779, 10.48446], [2.231157, 4.623217, 8.308452], [8.098149, 11.404258, 10.501816], [4.977617, 3.45627, 8.222928], [3.506292, 7.745199, 10.520643], [1.874562, 7.590585, 8.239145], [6.236458, 6.70655, 10.515904], [4.598168, 6.411309, 8.214699], [1.584291, 3.011083, 10.482355], [7.173842, 5.378666, 8.22832], [5.767259, 9.590892, 10.516081], [4.061312, 9.306871, 8.205793]]}}, {"cell": "Σ7(0001) twist boundary with one Hf", "site": "in place of one Ti, 0.0 Å from site 7, with like sites only 2.86 Å apart, 12 neighbours at 2.93–2.97 Å and the next at 4.06", "energy_from_the_grain_eV": -0.039, "k_mesh": [5, 5, 1], "energy_eV": -223592.89124647103, "stress_GPa": [[-0.014, 0.0031, 0.041], [0.0031, -0.0255, 0.0005], [0.041, 0.0005, -0.4267]], "total_site_moment_bohr_magnetons": 0.0, "start_made_by": "relaxation in the learned potential PET-MAD", "start_angstrom": {"symbols": ["Ti", "Ti", "Ti", "Ti", "Ti", "Ti", "Ti", "Ti", "Ti", "Ti", "Ti", "Ti", "Ti", "Ti", "Ti", "Ti", "Ti", "Ti", "Ti", "Hf", "Ti", "Ti", "Ti", "Ti", "Ti", "Ti", "Ti", "Ti", "Ti", "Ti", "Ti", "Ti", "Ti", "Ti", "Ti", "Ti", "Ti", "Ti", "Ti", "Ti", "Ti", "Ti", "Ti", "Ti", "Ti", "Ti", "Ti", "Ti", "Ti", "Ti", "Ti", "Ti", "Ti", "Ti", "Ti", "Ti", "Ti", "Ti", "Ti", "Ti", "Ti", "Ti", "Ti", "Ti", "Ti", "Ti", "Ti", "Ti", "Ti", "Ti", "Ti", "Ti", "Ti", "Ti", "Ti", "Ti", "Ti", "Ti", "Ti", "Ti", "Ti", "Ti", "Ti", "Ti"], "cell": [[7.33775, 2.541871, 0.0], [1.46755, 7.625613, 0.0], [-0.807153, 4.109358, 27.962689]], "positions": [[0.003714, 4.533227, 22.186104], [5.820888, 6.244303, 24.492323], [1.450828, 7.139652, 22.208986], [-0.027631, 6.203542, 24.456431], [2.836402, 9.544279, 22.183529], [1.375785, 8.775622, 24.500732], [2.784142, 4.532729, 22.203106], [2.872065, 11.28302, 24.491053], [4.377427, 6.987158, 22.198036], [2.87582, 6.225165, 24.480078], [5.805737, 9.610684, 22.279433], [4.308787, 8.745133, 24.45497], [7.233491, 12.209962, 22.188119], [5.799183, 11.340073, 24.457076], [-0.064564, 4.503715, 26.822108], [8.049834, 9.762527, 1.17855], [1.405779, 7.036341, 26.807387], [0.741448, 2.076368, 1.165204], [2.901763, 9.62392, 26.804443], [2.219723, 4.659501, 1.204848], [4.340373, 12.152826, 26.818552], [3.703417, 7.228761, 1.177944], [4.327008, 7.090388, 26.822044], [3.700983, 2.082184, 1.168341], [5.834506, 9.612029, 26.799388], [5.193835, 4.676313, 1.164489], [7.243312, 12.17753, 26.806202], [6.584399, 7.19321, 1.164505], [2.184459, 7.996842, 3.511056], [8.016198, 9.735816, 5.827628], [2.222698, 2.86923, 3.572811], [0.796155, 2.044813, 5.823793], [3.761137, 5.549252, 3.574248], [2.22074, 4.652479, 5.715896], [5.157604, 8.044231, 3.535288], [3.648911, 7.27695, 5.810009], [5.128639, 3.015457, 3.509731], [5.250214, 9.730239, 5.80628], [6.679065, 5.495141, 3.509603], [5.193287, 4.719575, 5.825755], [8.011361, 8.082801, 3.574557], [6.568982, 7.115096, 5.812305], [1.207111, 5.907421, 19.784111], [6.877286, 8.2423, 17.51463], [3.984392, 4.928551, 19.782943], [2.272069, 4.644789, 17.476208], [0.864255, 8.859125, 19.769275], [6.454696, 11.22062, 17.512538], [3.440296, 7.827398, 19.777655], [1.803464, 7.526535, 17.477936], [6.169546, 6.643327, 19.763296], [4.535286, 6.488692, 17.477237], [3.073118, 10.779476, 19.76063], [-0.060669, 2.827682, 17.489971], [5.815346, 9.606695, 19.684548], [4.091757, 9.366988, 17.512347], [1.19699, 5.967873, 15.146008], [6.845044, 8.289605, 12.867479], [3.91732, 4.89412, 15.146003], [2.235732, 4.6483, 12.829962], [8.1129, 11.42573, 15.149246], [6.42692, 11.176532, 12.868125], [3.492291, 7.800152, 15.157935], [1.820498, 7.552861, 12.856341], [6.220919, 6.704073, 15.157294], [4.549714, 6.456767, 12.853882], [1.615684, 3.081858, 15.14344], [-0.068901, 2.831577, 12.863561], [5.807589, 9.608641, 15.181029], [4.124367, 9.364301, 12.86662], [1.167107, 6.011398, 10.499582], [6.842301, 8.346462, 8.236048], [3.950642, 4.888939, 10.496734], [2.234065, 4.644908, 8.320406], [8.101411, 11.426489, 10.523565], [4.979386, 3.468608, 8.244692], [3.506485, 7.769123, 10.536971], [1.877923, 7.605627, 8.254215], [6.238494, 6.730353, 10.536691], [4.604073, 6.432801, 8.230061], [1.586478, 3.036509, 10.497476], [7.179874, 5.397103, 8.24845], [5.76946, 9.612005, 10.536121], [4.062269, 9.324204, 8.230754]]}, "relaxed_by_dft_angstrom": {"symbols": ["Ti", "Ti", "Ti", "Ti", "Ti", "Ti", "Ti", "Ti", "Ti", "Ti", "Ti", "Ti", "Ti", "Ti", "Ti", "Ti", "Ti", "Ti", "Ti", "Hf", "Ti", "Ti", "Ti", "Ti", "Ti", "Ti", "Ti", "Ti", "Ti", "Ti", "Ti", "Ti", "Ti", "Ti", "Ti", "Ti", "Ti", "Ti", "Ti", "Ti", "Ti", "Ti", "Ti", "Ti", "Ti", "Ti", "Ti", "Ti", "Ti", "Ti", "Ti", "Ti", "Ti", "Ti", "Ti", "Ti", "Ti", "Ti", "Ti", "Ti", "Ti", "Ti", "Ti", "Ti", "Ti", "Ti", "Ti", "Ti", "Ti", "Ti", "Ti", "Ti", "Ti", "Ti", "Ti", "Ti", "Ti", "Ti", "Ti", "Ti", "Ti", "Ti", "Ti", "Ti"], "cell": [[7.33775, 2.541871, 0.0], [1.46755, 7.625613, 0.0], [-0.807153, 4.109358, 27.962689]], "positions": [[0.005801, 4.532239, 22.178944], [5.824666, 6.246207, 24.488798], [1.457692, 7.141789, 22.206782], [-0.02572, 6.2028, 24.454899], [2.840737, 9.547454, 22.185055], [1.377184, 8.771941, 24.500384], [2.784238, 4.535453, 22.210175], [2.872043, 11.280952, 24.490737], [4.373278, 6.988009, 22.200348], [2.881372, 6.224433, 24.474302], [5.808313, 9.607987, 22.276443], [4.313532, 8.740883, 24.454137], [7.234574, 12.207044, 22.187338], [5.800638, 11.334303, 24.456501], [-0.06214, 4.51516, 26.818339], [8.046708, 9.753034, 1.179009], [1.408014, 7.040907, 26.812199], [0.746851, 2.073212, 1.167067], [2.896396, 9.621383, 26.809218], [2.218194, 4.654433, 1.216169], [4.339008, 12.151137, 26.813746], [3.701577, 7.223848, 1.176264], [4.3374, 7.081195, 26.820146], [3.69563, 2.081186, 1.167398], [5.822295, 9.610452, 26.794907], [5.18939, 4.681151, 1.165892], [7.245849, 12.173679, 26.809368], [6.586657, 7.194416, 1.16156], [2.183224, 8.000802, 3.513137], [8.018652, 9.738804, 5.83334], [2.221894, 2.862886, 3.570145], [0.79154, 2.044202, 5.833317], [3.767164, 5.550717, 3.56998], [2.222546, 4.652831, 5.70479], [5.158886, 8.042883, 3.543817], [3.648723, 7.290576, 5.813607], [5.132906, 3.014106, 3.512075], [5.262222, 9.724413, 5.81447], [6.676849, 5.491973, 3.511316], [5.194969, 4.716999, 5.831402], [8.008165, 8.087284, 3.57006], [6.565054, 7.110679, 5.812132], [1.199478, 5.910936, 19.785132], [6.877189, 8.24311, 17.510359], [3.978262, 4.928119, 19.787244], [2.274256, 4.645681, 17.476473], [0.860249, 8.862034, 19.766223], [6.457056, 11.221844, 17.511623], [3.439115, 7.830521, 19.782168], [1.803256, 7.52682, 17.478802], [6.163477, 6.644915, 19.759774], [4.536259, 6.488777, 17.477755], [3.059153, 10.787289, 19.7648], [-0.058742, 2.828234, 17.493368], [5.808888, 9.610593, 19.684228], [4.092987, 9.369349, 17.510708], [1.199082, 5.965718, 15.14662], [6.847793, 8.288969, 12.865176], [3.918844, 4.89058, 15.146848], [2.237426, 4.648246, 12.828455], [8.113743, 11.4214, 15.148965], [6.428239, 11.177094, 12.86781], [3.492384, 7.797593, 15.159616], [1.823476, 7.551739, 12.854417], [6.220944, 6.701288, 15.157153], [4.552827, 6.456315, 12.853043], [1.617028, 3.079858, 15.144039], [-0.066487, 2.83266, 12.862715], [5.809132, 9.606143, 15.181665], [4.126344, 9.364011, 12.865777], [1.167988, 6.010184, 10.496365], [6.839591, 8.34991, 8.229743], [3.947859, 4.888351, 10.496639], [2.230549, 4.647013, 8.31328], [8.101644, 11.427211, 10.51992], [4.978605, 3.470509, 8.248357], [3.507397, 7.768219, 10.538143], [1.876531, 7.617569, 8.248835], [6.237246, 6.730351, 10.536978], [4.598987, 6.432713, 8.23173], [1.587959, 3.038256, 10.496901], [7.174548, 5.398718, 8.249718], [5.770595, 9.611373, 10.537921], [4.058766, 9.328548, 8.229759]]}}], "run_times": ["r²SCAN lattice constants in the DFT code (2 atoms): 86 s on 16 vCPUs (Intel Xeon).", "r²SCAN equation of state in the DFT code (2 atoms): 23 s on 16 vCPUs (Intel Xeon).", "vibrations with the learned potential PET-MAD (96 atoms): 45 s on 16 vCPUs (AMD EPYC).", "search for sites, and vibrations, with the learned potential PET-MAD, 4 runs (84 to 112 atoms): 106 to 537 s each on 16 vCPUs (AMD EPYC).", "r²SCAN relaxation, 14 runs (84 to 112 atoms): 31 to 774 s each on 16 vCPUs (AMD EPYC, Intel Xeon).", "search for the boundary's structure with the learned potential PET-MAD, 3 runs (84 to 112 atoms): 113 to 236 s each on 16 vCPUs (AMD EPYC, Intel Xeon)."]}